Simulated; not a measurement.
{"material": "Tl in Al at 450 K", "family": "solutes at the grain boundaries of a chip's metals", "design": {"metal": "Al", "solute": "Tl", "kelvin": 450}, "subject": "A solute's segregation to high-angle grain boundaries of a metal", "method": "The DFT code: r²SCAN with PAW at 420 eV and Gaussian smearing of 0.2 eV, extrapolated to none, with spin where the host is Ni, and a starting spin on solutes that may keep one. One solute lies in a cube of 108 atoms, or at one of three high-angle boundaries in a periodic bicrystal of 88 to 100. The learned potential PET-OMat (or PET-MAD, for O and F in Ni) picks up to four sites at each, and DFT relaxes them. The boundaries' widths, the harmonic vibrations and the thermal expansion come from such a potential. White and Coghlan's isotherm combines the sites. Each energy is corrected, from DFT's stress, for the strain that the cell would release if the grain could swell or the boundary widen. The boundary's stiffness is the potential's.", "check_against_measurements": {"summary": "Fourteen pairs, eleven in Cu or Ni and one each in Al, Pt and Nb, were compared with tracer diffusion, Auger spectra, microanalysis and boundary energies (among them Divinski and co-workers' on Ag, Bi, Ge and Ni in Cu), whose methods can differ by 0.3 eV, and by 0.9 for Fe in Cu. The change between two solutes, which was tested only in Cu and Ni, was 0.28 eV off, against 0.46 for predicting no change (in Cu alone, 0.27 against 0.34), with 17 of 18 large changes in the right direction, and our values were on average 0.2 eV too strong, and up to 0.5, or 0.7 for Co in Nb, a metal that isn't offered because one of our boundaries in it is unsound. The measured values were about 0.6 of ours, so the error grows with the strength, and none stronger than −1.1 eV was checked outside Fe. In Fe, which isn't offered, ten pairs did worse than predicting no change (0.55 against 0.35). Six more pairs, whose measurements are probably only bounds, came out 0.2 to 0.7 eV stronger than those, and nothing checks a solute in Ag, the deepest site or the added volume. The clean boundaries' energies, which the reports print, failed a check against hot metals (0.92 J/m² in Cu, against 0.63).", "properties": {"free energy of segregation to the boundaries": {"bar": "missed, with an error in a change of 0.28 eV on the fourteen pairs that we picked after seeing the measurements and before calculating, which is just at the bar and beats the 0.46 of predicting no change, and of 0.47 eV, with 12 of 18 large changes in the right direction, under the rules as first written, where predicting no change gives 0.39", "least_change_taken_as_resolved": "0.55 eV"}}, "failed": {"a clean boundary's energy": "an error in a change of 0.60 in the logarithm, against a bar of 0.30 and 0.50 for predicting no change"}}, "limits": "Three ordered boundaries stand for a polycrystal's. The sites fill independently, so solutes neither attract nor repel one another, beyond their own images 7 to 10 Å away. Whether the solute would dissolve or precipitate isn't tested. A site is set aside if the boundary rebuilds around it and stays so without the solute. In the small cell one grain can slide about 1 Å towards a solute. Such sites are kept, and their number is rough. A solute with no preference comes out near −0.05 eV, since the sites that are counted can make several monolayers. A solute with spin starts from one state in each cell, and no lower one is sought. In test cells of non-magnetic metals, of which only Cu's had a grain boundary, other starts lowered none by more than 0.13 eV, except Co in Au (0.7 eV).", "values": [{"property": "volume that one dissolved atom adds", "value": 13.049, "unit": "Å³"}, {"property": "free energy of segregation to the boundaries", "value": -0.78, "unit": "eV"}, {"property": "segregation energy at the deepest site that was calculated", "value": -1.064, "unit": "eV"}], "free_energy_of_segregation_eV_by_kelvin": {"400": -0.779, "500": -0.781, "600": -0.78, "700": -0.776, "800": -0.772, "900": -0.768}, "report": "Al is fcc here, with a = 3.993 Å and a bulk modulus of 92 GPa.\nIn the grain, Tl (in place of one Al, 12 neighbours at 2.92 Å and the next at 4.00) changes the volume by +13.05 Å³, or +82% of one Al atom's. The learned potential PET-OMat relaxed that cell, and r²SCAN relaxed it further.\nThe energy to move one Tl from the grain to each site, without vibrations, so that a negative one attracts it. The learned potential PET-OMat picked and first relaxed these sites, and r²SCAN in the DFT code relaxed them further wherever its forces asked for that. A site's number names a place in that clean boundary, and is the same for every solute in this metal. Its count can take in other sites that are nearly alike.\n  Σ5(210) tilt, clean 0.66 J/m² at 0 K:\n    -1.06 eV, counted as 5.6 sites/nm² (in place of one Al, 0.0 Å from site 2, 12 neighbours at 3.00–3.14 Å and the next at 3.99)\n    -0.73 eV, counted as 11.2 sites/nm² (in place of one Al, 0.4 Å from site 3, 11 neighbours at 2.86–3.26 Å and the next at 3.59)\n    -0.66 eV, counted as 11.2 sites/nm² (in place of one Al, 0.2 Å from site 1, with like sites only 2.54 Å apart, 10 neighbours at 2.59–3.20 Å and the next at 3.91)\n  Σ9(221) tilt, clean 0.61 J/m² at 0 K:\n    -0.79 eV, counted as 4.2 sites/nm² (in place of one Al, with the grains slid, 14 neighbours at 2.90–3.40 Å and the next at 4.20)\n    -0.77 eV, counted as 4.2 sites/nm² (in place of one Al, 0.4 Å from site 5, with like sites only 2.82 Å apart, 14 neighbours at 2.90–3.36 Å and the next at 4.20), with an unstable mode in the potential\n    -0.66 eV, counted as 8.4 sites/nm² (in place of one Al, 0.2 Å from site 3, with like sites only 2.82 Å apart, 8 neighbours at 2.67–3.04 Å and the next at 3.38)\n    Sites set aside, since the metal stayed rebuilt in the potential once the solute was gone: 1.\n  Σ5(100) twist, clean 0.49 J/m² at 0 K:\n    -0.65 eV, counted as 5.0 sites/nm² (in place of one Al, 0.1 Å from site 2, 12 neighbours at 2.95–3.07 Å and the next at 3.96)\n    -0.58 eV, counted as 20.1 sites/nm² (in place of one Al, 0.2 Å from site 1, with like sites only 2.62 Å apart, 10 neighbours at 2.68–3.02 Å and the next at 3.44)\n    -0.05 eV, counted as 20.1 sites/nm² (in place of one Al, 0.2 Å from site 3, with like sites only 2.79 Å apart, 12 neighbours at 2.83–3.05 Å and the next at 3.86)\nTo the three boundaries together, at 450 K and a quarter of a monolayer, the free energy of segregation is -0.78 eV. It would be -0.76 without the vibrations and thermal expansion, which are the learned potential's, on the structures that it relaxed.", "cells": [{"cell": "clean grain", "dft_version": "0.2.0", "k_mesh": [8, 8, 8], "energy_eV": -58364.29508489518, "stress_GPa": [[-0.036, 0.0, -0.0], [0.0, -0.036, 0.0], [-0.0, 0.0, -0.036]], "total_site_moment_bohr_magnetons": 0.0, "start_made_by": "the ideal lattice", "start_angstrom": {"symbols": ["Al", "Al", "Al", "Al", "Al", "Al", "Al", "Al", "Al", "Al", "Al", "Al", "Al", "Al", "Al", "Al", "Al", "Al", "Al", "Al", "Al", "Al", "Al", "Al", "Al", "Al", "Al", "Al", "Al", "Al", "Al", "Al", "Al", "Al", "Al", "Al", "Al", "Al", "Al", "Al", "Al", "Al", "Al", "Al", "Al", "Al", "Al", "Al", "Al", "Al", "Al", "Al", "Al", "Al", "Al", "Al", "Al", "Al", "Al", "Al", "Al", "Al", "Al", "Al", "Al", "Al", "Al", "Al", "Al", "Al", "Al", "Al", "Al", "Al", "Al", "Al", "Al", "Al", "Al", "Al", "Al", "Al", "Al", "Al", "Al", "Al", "Al", "Al", "Al", "Al", "Al", "Al", "Al", "Al", "Al", "Al", "Al", "Al", "Al", "Al", "Al", "Al", "Al", "Al", "Al", "Al", "Al", "Al"], "cell": [[11.9796, 0.0, 0.0], [0.0, 11.9796, 0.0], [0.0, 0.0, 11.9796]], "positions": [[0.0, 0.0, 0.0], [0.0, 1.9966, 1.9966], [1.9966, 0.0, 1.9966], [1.9966, 1.9966, 0.0], [0.0, 0.0, 3.9932], [0.0, 1.9966, 5.9898], [1.9966, 0.0, 5.9898], [1.9966, 1.9966, 3.9932], [0.0, 0.0, 7.9864], [0.0, 1.9966, 9.983], [1.9966, 0.0, 9.983], [1.9966, 1.9966, 7.9864], [0.0, 3.9932, 0.0], [0.0, 5.9898, 1.9966], [1.9966, 3.9932, 1.9966], [1.9966, 5.9898, 0.0], [0.0, 3.9932, 3.9932], [0.0, 5.9898, 5.9898], [1.9966, 3.9932, 5.9898], [1.9966, 5.9898, 3.9932], [0.0, 3.9932, 7.9864], [0.0, 5.9898, 9.983], [1.9966, 3.9932, 9.983], [1.9966, 5.9898, 7.9864], [0.0, 7.9864, 0.0], [0.0, 9.983, 1.9966], [1.9966, 7.9864, 1.9966], [1.9966, 9.983, 0.0], [0.0, 7.9864, 3.9932], [0.0, 9.983, 5.9898], [1.9966, 7.9864, 5.9898], [1.9966, 9.983, 3.9932], [0.0, 7.9864, 7.9864], [0.0, 9.983, 9.983], [1.9966, 7.9864, 9.983], [1.9966, 9.983, 7.9864], [3.9932, 0.0, 0.0], [3.9932, 1.9966, 1.9966], [5.9898, 0.0, 1.9966], [5.9898, 1.9966, 0.0], [3.9932, 0.0, 3.9932], [3.9932, 1.9966, 5.9898], [5.9898, 0.0, 5.9898], [5.9898, 1.9966, 3.9932], [3.9932, 0.0, 7.9864], [3.9932, 1.9966, 9.983], [5.9898, 0.0, 9.983], [5.9898, 1.9966, 7.9864], [3.9932, 3.9932, 0.0], [3.9932, 5.9898, 1.9966], [5.9898, 3.9932, 1.9966], [5.9898, 5.9898, 0.0], [3.9932, 3.9932, 3.9932], [3.9932, 5.9898, 5.9898], [5.9898, 3.9932, 5.9898], [5.9898, 5.9898, 3.9932], [3.9932, 3.9932, 7.9864], [3.9932, 5.9898, 9.983], [5.9898, 3.9932, 9.983], [5.9898, 5.9898, 7.9864], [3.9932, 7.9864, 0.0], [3.9932, 9.983, 1.9966], [5.9898, 7.9864, 1.9966], [5.9898, 9.983, 0.0], [3.9932, 7.9864, 3.9932], [3.9932, 9.983, 5.9898], [5.9898, 7.9864, 5.9898], [5.9898, 9.983, 3.9932], [3.9932, 7.9864, 7.9864], [3.9932, 9.983, 9.983], [5.9898, 7.9864, 9.983], [5.9898, 9.983, 7.9864], [7.9864, 0.0, 0.0], [7.9864, 1.9966, 1.9966], [9.983, 0.0, 1.9966], [9.983, 1.9966, 0.0], [7.9864, 0.0, 3.9932], [7.9864, 1.9966, 5.9898], [9.983, 0.0, 5.9898], [9.983, 1.9966, 3.9932], [7.9864, 0.0, 7.9864], [7.9864, 1.9966, 9.983], [9.983, 0.0, 9.983], [9.983, 1.9966, 7.9864], [7.9864, 3.9932, 0.0], [7.9864, 5.9898, 1.9966], [9.983, 3.9932, 1.9966], [9.983, 5.9898, 0.0], [7.9864, 3.9932, 3.9932], [7.9864, 5.9898, 5.9898], [9.983, 3.9932, 5.9898], [9.983, 5.9898, 3.9932], [7.9864, 3.9932, 7.9864], [7.9864, 5.9898, 9.983], [9.983, 3.9932, 9.983], [9.983, 5.9898, 7.9864], [7.9864, 7.9864, 0.0], [7.9864, 9.983, 1.9966], [9.983, 7.9864, 1.9966], [9.983, 9.983, 0.0], [7.9864, 7.9864, 3.9932], [7.9864, 9.983, 5.9898], [9.983, 7.9864, 5.9898], [9.983, 9.983, 3.9932], [7.9864, 7.9864, 7.9864], [7.9864, 9.983, 9.983], [9.983, 7.9864, 9.983], [9.983, 9.983, 7.9864]]}, "relaxed_by_dft_angstrom": {"symbols": ["Al", "Al", "Al", "Al", "Al", "Al", "Al", "Al", "Al", "Al", "Al", "Al", "Al", "Al", "Al", "Al", "Al", "Al", "Al", "Al", "Al", "Al", "Al", "Al", "Al", "Al", "Al", "Al", "Al", "Al", "Al", "Al", "Al", "Al", "Al", "Al", "Al", "Al", "Al", "Al", "Al", "Al", "Al", "Al", "Al", "Al", "Al", "Al", "Al", "Al", "Al", "Al", "Al", "Al", "Al", "Al", "Al", "Al", "Al", "Al", "Al", "Al", "Al", "Al", "Al", "Al", "Al", "Al", "Al", "Al", "Al", "Al", "Al", "Al", "Al", "Al", "Al", "Al", "Al", "Al", "Al", "Al", "Al", "Al", "Al", "Al", "Al", "Al", "Al", "Al", "Al", "Al", "Al", "Al", "Al", "Al", "Al", "Al", "Al", "Al", "Al", "Al", "Al", "Al", "Al", "Al", "Al", "Al"], "cell": [[11.9796, 0.0, 0.0], [0.0, 11.9796, 0.0], [0.0, 0.0, 11.9796]], "positions": [[0.0, 0.0, -0.0], [0.0, 1.9966, 1.9966], [1.9966, 0.0, 1.9966], [1.9966, 1.9966, -0.0], [0.0, 0.0, 3.9932], [0.0, 1.9966, 5.9898], [1.9966, 0.0, 5.9898], [1.9966, 1.9966, 3.9932], [0.0, 0.0, 7.9864], [0.0, 1.9966, 9.983], [1.9966, 0.0, 9.983], [1.9966, 1.9966, 7.9864], [0.0, 3.9932, -0.0], [0.0, 5.9898, 1.9966], [1.9966, 3.9932, 1.9966], [1.9966, 5.9898, -0.0], [0.0, 3.9932, 3.9932], [0.0, 5.9898, 5.9898], [1.9966, 3.9932, 5.9898], [1.9966, 5.9898, 3.9932], [0.0, 3.9932, 7.9864], [0.0, 5.9898, 9.983], [1.9966, 3.9932, 9.983], [1.9966, 5.9898, 7.9864], [0.0, 7.9864, -0.0], [0.0, 9.983, 1.9966], [1.9966, 7.9864, 1.9966], [1.9966, 9.983, -0.0], [0.0, 7.9864, 3.9932], [0.0, 9.983, 5.9898], [1.9966, 7.9864, 5.9898], [1.9966, 9.983, 3.9932], [0.0, 7.9864, 7.9864], [0.0, 9.983, 9.983], [1.9966, 7.9864, 9.983], [1.9966, 9.983, 7.9864], [3.9932, 0.0, -0.0], [3.9932, 1.9966, 1.9966], [5.9898, 0.0, 1.9966], [5.9898, 1.9966, -0.0], [3.9932, 0.0, 3.9932], [3.9932, 1.9966, 5.9898], [5.9898, 0.0, 5.9898], [5.9898, 1.9966, 3.9932], [3.9932, 0.0, 7.9864], [3.9932, 1.9966, 9.983], [5.9898, 0.0, 9.983], [5.9898, 1.9966, 7.9864], [3.9932, 3.9932, -0.0], [3.9932, 5.9898, 1.9966], [5.9898, 3.9932, 1.9966], [5.9898, 5.9898, -0.0], [3.9932, 3.9932, 3.9932], [3.9932, 5.9898, 5.9898], [5.9898, 3.9932, 5.9898], [5.9898, 5.9898, 3.9932], [3.9932, 3.9932, 7.9864], [3.9932, 5.9898, 9.983], [5.9898, 3.9932, 9.983], [5.9898, 5.9898, 7.9864], [3.9932, 7.9864, -0.0], [3.9932, 9.983, 1.9966], [5.9898, 7.9864, 1.9966], [5.9898, 9.983, -0.0], [3.9932, 7.9864, 3.9932], [3.9932, 9.983, 5.9898], [5.9898, 7.9864, 5.9898], [5.9898, 9.983, 3.9932], [3.9932, 7.9864, 7.9864], [3.9932, 9.983, 9.983], [5.9898, 7.9864, 9.983], [5.9898, 9.983, 7.9864], [7.9864, 0.0, -0.0], [7.9864, 1.9966, 1.9966], [9.983, 0.0, 1.9966], [9.983, 1.9966, -0.0], [7.9864, 0.0, 3.9932], [7.9864, 1.9966, 5.9898], [9.983, 0.0, 5.9898], [9.983, 1.9966, 3.9932], [7.9864, 0.0, 7.9864], [7.9864, 1.9966, 9.983], [9.983, 0.0, 9.983], [9.983, 1.9966, 7.9864], [7.9864, 3.9932, -0.0], [7.9864, 5.9898, 1.9966], [9.983, 3.9932, 1.9966], [9.983, 5.9898, -0.0], [7.9864, 3.9932, 3.9932], [7.9864, 5.9898, 5.9898], [9.983, 3.9932, 5.9898], [9.983, 5.9898, 3.9932], [7.9864, 3.9932, 7.9864], [7.9864, 5.9898, 9.983], [9.983, 3.9932, 9.983], [9.983, 5.9898, 7.9864], [7.9864, 7.9864, -0.0], [7.9864, 9.983, 1.9966], [9.983, 7.9864, 1.9966], [9.983, 9.983, -0.0], [7.9864, 7.9864, 3.9932], [7.9864, 9.983, 5.9898], [9.983, 7.9864, 5.9898], [9.983, 9.983, 3.9932], [7.9864, 7.9864, 7.9864], [7.9864, 9.983, 9.983], [9.983, 7.9864, 9.983], [9.983, 9.983, 7.9864]]}}, {"cell": "grain with one Tl", "site": "in place of one Al, 12 neighbours at 2.92 Å and the next at 4.00", "energy_from_the_grain_eV": 0.0, "k_mesh": [8, 8, 8], "energy_eV": -69280.77183030311, "stress_GPa": [[-0.7328, 0.0, -0.0], [0.0, -0.7328, -0.0], [-0.0, -0.0, -0.7328]], "total_site_moment_bohr_magnetons": 0.0, "start_made_by": "relaxation in the learned potential PET-OMat", "start_angstrom": {"symbols": ["Tl", "Al", "Al", "Al", "Al", "Al", "Al", "Al", "Al", "Al", "Al", "Al", "Al", "Al", "Al", "Al", "Al", "Al", "Al", "Al", "Al", "Al", "Al", "Al", "Al", "Al", "Al", "Al", "Al", "Al", "Al", "Al", "Al", "Al", "Al", "Al", "Al", "Al", "Al", "Al", "Al", "Al", "Al", "Al", "Al", "Al", "Al", "Al", "Al", "Al", "Al", "Al", "Al", "Al", "Al", "Al", "Al", "Al", "Al", "Al", "Al", "Al", "Al", "Al", "Al", "Al", "Al", "Al", "Al", "Al", "Al", "Al", "Al", "Al", "Al", "Al", "Al", "Al", "Al", "Al", "Al", "Al", "Al", "Al", "Al", "Al", "Al", "Al", "Al", "Al", "Al", "Al", "Al", "Al", "Al", "Al", "Al", "Al", "Al", "Al", "Al", "Al", "Al", "Al", "Al", "Al", "Al", "Al"], "cell": [[11.9796, 0.0, 0.0], [0.0, 11.9796, 0.0], [0.0, 0.0, 11.9796]], "positions": [[0.001141, 0.002503, 0.005775], [0.001141, 2.078898, 2.08217], [2.077537, 0.002503, 2.08217], [2.077537, 2.078898, 0.005775], [0.001141, 0.002503, 3.983405], [0.001141, 1.994427, 5.995575], [1.993066, 0.002503, 5.995575], [2.009432, 2.010794, 4.015687], [0.001141, 0.002503, 8.007745], [0.001141, 2.078898, 9.90898], [2.077537, 0.002503, 9.90898], [2.009432, 2.010794, 7.975464], [0.001141, 3.980134, 0.005775], [0.001141, 5.992303, 1.997699], [2.009432, 4.012415, 2.014066], [1.993066, 5.992303, 0.005775], [0.001141, 4.022223, 4.025495], [0.001141, 5.992303, 5.995575], [2.00313, 4.000953, 5.995575], [2.00313, 5.992303, 4.004225], [0.001141, 4.022223, 7.965655], [0.001141, 5.992303, 9.993451], [2.009432, 4.012415, 9.977084], [2.00313, 5.992303, 7.986925], [0.001141, 8.004473, 0.005775], [0.001141, 9.905708, 2.08217], [2.009432, 7.972192, 2.014066], [2.077537, 9.905708, 0.005775], [0.001141, 7.962383, 4.025495], [0.001141, 9.990179, 5.995575], [2.00313, 7.983653, 5.995575], [2.009432, 9.973812, 4.015687], [0.001141, 7.962383, 7.965655], [0.001141, 9.905708, 9.90898], [2.009432, 7.972192, 9.977084], [2.009432, 9.973812, 7.975464], [3.978772, 0.002503, 0.005775], [4.011053, 2.010794, 2.014066], [5.990941, 0.002503, 1.997699], [5.990941, 1.994427, 0.005775], [4.020862, 0.002503, 4.025495], [3.999592, 2.004492, 5.995575], [5.990941, 0.002503, 5.995575], [5.990941, 2.004492, 4.004225], [4.020862, 0.002503, 7.965655], [4.011053, 2.010794, 9.977084], [5.990941, 0.002503, 9.993451], [5.990941, 2.004492, 7.986925], [4.020862, 4.022223, 0.005775], [3.999592, 5.992303, 2.007764], [5.990941, 4.000953, 2.007764], [5.990941, 5.992303, 0.005775], [3.998887, 4.000249, 4.00352], [3.995966, 5.992303, 5.995575], [5.990941, 3.997328, 5.995575], [5.990941, 5.992303, 4.0006], [3.998887, 4.000249, 7.98763], [3.999592, 5.992303, 9.983386], [5.990941, 4.000953, 9.983386], [5.990941, 5.992303, 7.99055], [4.020862, 7.962383, 0.005775], [4.011053, 9.973812, 2.014066], [5.990941, 7.983653, 2.007764], [5.990941, 9.990179, 0.005775], [3.998887, 7.984358, 4.00352], [3.999592, 9.980115, 5.995575], [5.990941, 7.987278, 5.995575], [5.990941, 9.980115, 4.004225], [3.998887, 7.984358, 7.98763], [4.011053, 9.973812, 9.977084], [5.990941, 7.983653, 9.983386], [5.990941, 9.980115, 7.986925], [8.003111, 0.002503, 0.005775], [7.97083, 2.010794, 2.014066], [9.904346, 0.002503, 2.08217], [9.904346, 2.078898, 0.005775], [7.961021, 0.002503, 4.025495], [7.982291, 2.004492, 5.995575], [9.988817, 0.002503, 5.995575], [9.972451, 2.010794, 4.015687], [7.961021, 0.002503, 7.965655], [7.97083, 2.010794, 9.977084], [9.904346, 0.002503, 9.90898], [9.972451, 2.010794, 7.975464], [7.961021, 4.022223, 0.005775], [7.982291, 5.992303, 2.007764], [9.972451, 4.012415, 2.014066], [9.988817, 5.992303, 0.005775], [7.982996, 4.000249, 4.00352], [7.985917, 5.992303, 5.995575], [9.978753, 4.000953, 5.995575], [9.978753, 5.992303, 4.004225], [7.982996, 4.000249, 7.98763], [7.982291, 5.992303, 9.983386], [9.972451, 4.012415, 9.977084], [9.978753, 5.992303, 7.986925], [7.961021, 7.962383, 0.005775], [7.97083, 9.973812, 2.014066], [9.972451, 7.972192, 2.014066], [9.904346, 9.905708, 0.005775], [7.982996, 7.984358, 4.00352], [7.982291, 9.980115, 5.995575], [9.978753, 7.983653, 5.995575], [9.972451, 9.973812, 4.015687], [7.982996, 7.984358, 7.98763], [7.97083, 9.973812, 9.977084], [9.972451, 7.972192, 9.977084], [9.972451, 9.973812, 7.975464]]}, "relaxed_by_dft_angstrom": {"symbols": ["Tl", "Al", "Al", "Al", "Al", "Al", "Al", "Al", "Al", "Al", "Al", "Al", "Al", "Al", "Al", "Al", "Al", "Al", "Al", "Al", "Al", "Al", "Al", "Al", "Al", "Al", "Al", "Al", "Al", "Al", "Al", "Al", "Al", "Al", "Al", "Al", "Al", "Al", "Al", "Al", "Al", "Al", "Al", "Al", "Al", "Al", "Al", "Al", "Al", "Al", "Al", "Al", "Al", "Al", "Al", "Al", "Al", "Al", "Al", "Al", "Al", "Al", "Al", "Al", "Al", "Al", "Al", "Al", "Al", "Al", "Al", "Al", "Al", "Al", "Al", "Al", "Al", "Al", "Al", "Al", "Al", "Al", "Al", "Al", "Al", "Al", "Al", "Al", "Al", "Al", "Al", "Al", "Al", "Al", "Al", "Al", "Al", "Al", "Al", "Al", "Al", "Al", "Al", "Al", "Al", "Al", "Al", "Al"], "cell": [[11.9796, 0.0, 0.0], [0.0, 11.9796, 0.0], [0.0, 0.0, 11.9796]], "positions": [[0.001141, 0.002503, 0.005775], [0.001141, 2.065258, 2.06853], [2.063896, 0.002503, 2.06853], [2.063896, 2.065258, 0.005775], [0.001141, 0.002503, 4.001042], [0.001141, 2.001443, 5.995575], [2.000081, 0.002503, 5.995575], [2.007763, 2.009125, 4.012929], [0.001141, 0.002503, 7.990108], [0.001141, 2.065258, 9.92262], [2.063896, 0.002503, 9.92262], [2.007763, 2.009125, 7.978221], [0.001141, 3.99777, 0.005775], [0.001141, 5.992303, 2.004715], [2.007763, 4.009657, 2.012397], [2.000081, 5.992303, 0.005775], [0.001141, 4.013577, 4.016849], [0.001141, 5.992303, 5.995575], [2.002407, 4.000996, 5.995575], [2.002407, 5.992303, 4.004267], [0.001141, 4.013577, 7.974301], [0.001141, 5.992303, 9.986435], [2.007763, 4.009657, 9.978753], [2.002407, 5.992303, 7.986883], [0.001141, 7.986836, 0.005775], [0.001141, 9.919348, 2.06853], [2.007763, 7.974949, 2.012397], [2.063896, 9.919348, 0.005775], [0.001141, 7.971029, 4.016849], [0.001141, 9.983163, 5.995575], [2.002407, 7.983611, 5.995575], [2.007763, 9.975481, 4.012929], [0.001141, 7.971029, 7.974301], [0.001141, 9.919348, 9.92262], [2.007763, 7.974949, 9.978753], [2.007763, 9.975481, 7.978221], [3.996409, 0.002503, 0.005775], [4.008296, 2.009125, 2.012397], [5.990941, 0.002503, 2.004715], [5.990941, 2.001443, 0.005775], [4.012215, 0.002503, 4.016849], [3.999634, 2.003768, 5.995575], [5.990941, 0.002503, 5.995575], [5.990941, 2.003768, 4.004267], [4.012215, 0.002503, 7.974301], [4.008296, 2.009125, 9.978753], [5.990941, 0.002503, 9.986435], [5.990941, 2.003768, 7.986883], [4.012215, 4.013577, 0.005775], [3.999634, 5.992303, 2.00704], [5.990941, 4.000996, 2.00704], [5.990941, 5.992303, 0.005775], [3.998315, 3.999677, 4.002949], [3.997399, 5.992303, 5.995575], [5.990941, 3.998761, 5.995575], [5.990941, 5.992303, 4.002033], [3.998315, 3.999677, 7.988201], [3.999634, 5.992303, 9.98411], [5.990941, 4.000996, 9.98411], [5.990941, 5.992303, 7.989117], [4.012215, 7.971029, 0.005775], [4.008296, 9.975481, 2.012397], [5.990941, 7.983611, 2.00704], [5.990941, 9.983163, 0.005775], [3.998315, 7.984929, 4.002949], [3.999634, 9.980838, 5.995575], [5.990941, 7.985845, 5.995575], [5.990941, 9.980838, 4.004267], [3.998315, 7.984929, 7.988201], [4.008296, 9.975481, 9.978753], [5.990941, 7.983611, 9.98411], [5.990941, 9.980838, 7.986883], [7.985474, 0.002503, 0.005775], [7.973587, 2.009125, 2.012397], [9.917986, 0.002503, 2.06853], [9.917986, 2.065258, 0.005775], [7.969668, 0.002503, 4.016849], [7.982249, 2.003768, 5.995575], [9.981801, 0.002503, 5.995575], [9.974119, 2.009125, 4.012929], [7.969668, 0.002503, 7.974301], [7.973587, 2.009125, 9.978753], [9.917986, 0.002503, 9.92262], [9.974119, 2.009125, 7.978221], [7.969668, 4.013577, 0.005775], [7.982249, 5.992303, 2.00704], [9.974119, 4.009657, 2.012397], [9.981801, 5.992303, 0.005775], [7.983567, 3.999677, 4.002949], [7.984483, 5.992303, 5.995575], [9.979476, 4.000996, 5.995575], [9.979476, 5.992303, 4.004267], [7.983567, 3.999677, 7.988201], [7.982249, 5.992303, 9.98411], [9.974119, 4.009657, 9.978753], [9.979476, 5.992303, 7.986883], [7.969668, 7.971029, 0.005775], [7.973587, 9.975481, 2.012397], [9.974119, 7.974949, 2.012397], [9.917986, 9.919348, 0.005775], [7.983567, 7.984929, 4.002949], [7.982249, 9.980838, 5.995575], [9.979476, 7.983611, 5.995575], [9.974119, 9.975481, 4.012929], [7.983567, 7.984929, 7.988201], [7.973587, 9.975481, 9.978753], [9.974119, 7.974949, 9.978753], [9.974119, 9.975481, 7.978221]]}}, {"cell": "clean Σ5(210) tilt boundary", "dft_version": "0.2.0", "k_mesh": [6, 6, 3], "energy_eV": -47550.19484533505, "stress_GPa": [[1.1474, -0.0081, -0.0305], [-0.0081, 1.0438, -0.0202], [-0.0305, -0.0202, -0.1638]], "total_site_moment_bohr_magnetons": 0.0, "start_made_by": "relaxation in the learned potential PET-OMat", "start_angstrom": {"symbols": ["Al", "Al", "Al", "Al", "Al", "Al", "Al", "Al", "Al", "Al", "Al", "Al", "Al", "Al", "Al", "Al", "Al", "Al", "Al", "Al", "Al", "Al", "Al", "Al", "Al", "Al", "Al", "Al", "Al", "Al", "Al", "Al", "Al", "Al", "Al", "Al", "Al", "Al", "Al", "Al", "Al", "Al", "Al", "Al", "Al", "Al", "Al", "Al", "Al", "Al", "Al", "Al", "Al", "Al", "Al", "Al", "Al", "Al", "Al", "Al", "Al", "Al", "Al", "Al", "Al", "Al", "Al", "Al", "Al", "Al", "Al", "Al", "Al", "Al", "Al", "Al", "Al", "Al", "Al", "Al", "Al", "Al", "Al", "Al", "Al", "Al", "Al", "Al"], "cell": [[7.9864, 0.0, 0.0], [0.0, 8.929067, 0.0], [1.963323, -0.967316, 20.647925]], "positions": [[3.969121, 7.983656, 16.327994], [3.970422, 5.319845, 17.03033], [1.972177, 7.093885, 17.963649], [1.97211, 4.444408, 18.904418], [3.968736, 6.201106, 19.753597], [9.958331, -0.945847, 20.659217], [2.005004, 1.803582, 0.916911], [4.00163, 3.560279, 1.76609], [4.001562, 0.910802, 2.706859], [2.003317, 2.684842, 3.640178], [2.004619, 0.021032, 4.342514], [1.979569, 6.159783, 15.052795], [3.98274, 8.010216, 13.777139], [1.985715, 0.882248, 13.066823], [1.986866, 7.1207, 12.142896], [3.984285, 0.014464, 11.191094], [7.97837, 6.23461, 10.335254], [1.989455, 7.990224, 9.479414], [3.986874, 0.883988, 8.527612], [3.988024, 7.122439, 7.603685], [1.990999, -0.005528, 6.893369], [3.99417, 1.844905, 5.617713], [5.965721, 3.519122, 16.327994], [5.967022, 0.855312, 17.03033], [3.968777, 2.629352, 17.963649], [3.96871, -0.020125, 18.904418], [5.965336, 1.736572, 19.753597], [3.968531, 3.518686, 20.659217], [4.001604, 6.268115, 0.916911], [5.99823, 8.024813, 1.76609], [5.998162, 5.375336, 2.706859], [3.999917, 7.149376, 3.640178], [4.001219, 4.485565, 4.342514], [3.976169, 1.695249, 15.052795], [5.97934, 3.545683, 13.777139], [3.982315, 5.346782, 13.066823], [3.983466, 2.656167, 12.142896], [5.980885, 4.478997, 11.191094], [1.98857, 1.770077, 10.335254], [3.986055, 3.52569, 9.479414], [5.983474, 5.348521, 8.527612], [5.984624, 2.657906, 7.603685], [3.987599, 4.459005, 6.893369], [5.99077, 6.309438, 5.617713], [7.962321, 7.983656, 16.327994], [7.963622, 5.319845, 17.03033], [5.965377, 7.093885, 17.963649], [5.96531, 4.444408, 18.904418], [7.961936, 6.201106, 19.753597], [5.965131, -0.945847, 20.659217], [5.998204, 1.803582, 0.916911], [7.99483, 3.560279, 1.76609], [7.994762, 0.910802, 2.706859], [5.996517, 2.684842, 3.640178], [5.997819, 0.021032, 4.342514], [5.972769, 6.159783, 15.052795], [7.97594, 8.010216, 13.777139], [5.978915, 0.882248, 13.066823], [5.980066, 7.1207, 12.142896], [7.977485, 0.014464, 11.191094], [3.98517, 6.23461, 10.335254], [5.982655, 7.990224, 9.479414], [7.980074, 0.883988, 8.527612], [7.981224, 7.122439, 7.603685], [5.984199, -0.005528, 6.893369], [7.98737, 1.844905, 5.617713], [1.972521, 3.519122, 16.327994], [1.973822, 0.855312, 17.03033], [7.961977, 2.629352, 17.963649], [7.96191, -0.020125, 18.904418], [1.972136, 1.736572, 19.753597], [7.961731, 3.518686, 20.659217], [7.994804, 6.268115, 0.916911], [2.00503, 8.024813, 1.76609], [2.004962, 5.375336, 2.706859], [7.993117, 7.149376, 3.640178], [7.994419, 4.485565, 4.342514], [7.969369, 1.695249, 15.052795], [1.98614, 3.545683, 13.777139], [7.975515, 5.346782, 13.066823], [7.976666, 2.656167, 12.142896], [1.987685, 4.478997, 11.191094], [5.98177, 1.770077, 10.335254], [7.979255, 3.52569, 9.479414], [1.990274, 5.348521, 8.527612], [1.991424, 2.657906, 7.603685], [7.980799, 4.459005, 6.893369], [1.99757, 6.309438, 5.617713]]}, "relaxed_by_dft_angstrom": {"symbols": ["Al", "Al", "Al", "Al", "Al", "Al", "Al", "Al", "Al", "Al", "Al", "Al", "Al", "Al", "Al", "Al", "Al", "Al", "Al", "Al", "Al", "Al", "Al", "Al", "Al", "Al", "Al", "Al", "Al", "Al", "Al", "Al", "Al", "Al", "Al", "Al", "Al", "Al", "Al", "Al", "Al", "Al", "Al", "Al", "Al", "Al", "Al", "Al", "Al", "Al", "Al", "Al", "Al", "Al", "Al", "Al", "Al", "Al", "Al", "Al", "Al", "Al", "Al", "Al", "Al", "Al", "Al", "Al", "Al", "Al", "Al", "Al", "Al", "Al", "Al", "Al", "Al", "Al", "Al", "Al", "Al", "Al", "Al", "Al", "Al", "Al", "Al", "Al"], "cell": [[7.9864, 0.0, 0.0], [0.0, 8.929067, 0.0], [1.963323, -0.967316, 20.647925]], "positions": [[3.97259, 7.97898, 16.325213], [3.972203, 5.308927, 17.015453], [1.974022, 7.07277, 17.953382], [1.972997, 4.421212, 18.898987], [3.969067, 6.188509, 19.753048], [9.958331, -0.945848, 20.659217], [2.004673, 1.816178, 0.91746], [4.000743, 3.583476, 1.771521], [3.999718, 0.931918, 2.717126], [2.001537, 2.695761, 3.655055], [2.00115, 0.025707, 4.345295], [1.978063, 6.17674, 15.056726], [3.980667, 8.007582, 13.782592], [1.9841, 0.87279, 13.089037], [1.985766, 7.104908, 12.143829], [3.983712, 0.001213, 11.19996], [7.97837, 6.234611, 10.335254], [1.990027, 8.003474, 9.470548], [3.987973, 0.89978, 8.526679], [3.98964, 7.131898, 7.581471], [1.993072, -0.002894, 6.887916], [3.995676, 1.827947, 5.613782], [5.96919, 3.514447, 16.325213], [5.968803, 0.844393, 17.015453], [3.970622, 2.608236, 17.953382], [3.969597, -0.043322, 18.898987], [5.965667, 1.723976, 19.753048], [3.968531, 3.518686, 20.659217], [4.001273, 6.280712, 0.91746], [5.997343, 8.04801, 1.771521], [5.996318, 5.396451, 2.717126], [3.998137, 7.160294, 3.655055], [3.99775, 4.490241, 4.345295], [3.974663, 1.712207, 15.056726], [5.977267, 3.543048, 13.782592], [3.9807, 5.337323, 13.089037], [3.982366, 2.640374, 12.143829], [5.980312, 4.465747, 11.19996], [1.98857, 1.770077, 10.335254], [3.986627, 3.538941, 9.470548], [5.984573, 5.364313, 8.526679], [5.98624, 2.667364, 7.581471], [3.989672, 4.461639, 6.887916], [5.992276, 6.292481, 5.613782], [7.96579, 7.97898, 16.325213], [7.965403, 5.308927, 17.015453], [5.967222, 7.07277, 17.953382], [5.966197, 4.421212, 18.898987], [7.962267, 6.188509, 19.753048], [5.965131, -0.945848, 20.659217], [5.997873, 1.816178, 0.91746], [7.993943, 3.583476, 1.771521], [7.992918, 0.931918, 2.717126], [5.994737, 2.695761, 3.655055], [5.99435, 0.025707, 4.345295], [5.971263, 6.17674, 15.056726], [7.973867, 8.007582, 13.782592], [5.9773, 0.87279, 13.089037], [5.978966, 7.104908, 12.143829], [7.976912, 0.001213, 11.19996], [3.98517, 6.234611, 10.335254], [5.983227, 8.003474, 9.470548], [7.981173, 0.89978, 8.526679], [7.98284, 7.131898, 7.581471], [5.986272, -0.002894, 6.887916], [7.988876, 1.827947, 5.613782], [1.97599, 3.514447, 16.325213], [1.975603, 0.844393, 17.015453], [7.963822, 2.608236, 17.953382], [7.962797, -0.043322, 18.898987], [1.972467, 1.723976, 19.753048], [7.961731, 3.518686, 20.659217], [7.994473, 6.280712, 0.91746], [2.004143, 8.04801, 1.771521], [2.003118, 5.396451, 2.717126], [7.991337, 7.160294, 3.655055], [7.99095, 4.490241, 4.345295], [7.967863, 1.712207, 15.056726], [1.984067, 3.543048, 13.782592], [7.9739, 5.337323, 13.089037], [7.975566, 2.640374, 12.143829], [1.987112, 4.465747, 11.19996], [5.98177, 1.770077, 10.335254], [7.979827, 3.538941, 9.470548], [1.991373, 5.364313, 8.526679], [1.99304, 2.667364, 7.581471], [7.982872, 4.461639, 6.887916], [1.999076, 6.292481, 5.613782]]}}, {"cell": "Σ5(210) tilt boundary with one Tl", "site": "in place of one Al, 0.0 Å from site 2, 12 neighbours at 3.00–3.14 Å and the next at 3.99", "energy_from_the_grain_eV": -1.064, "k_mesh": [6, 6, 3], "energy_eV": -58467.7279605583, "stress_GPa": [[0.5451, -0.0052, -0.0256], [-0.0052, 0.363, -0.0308], [-0.0256, -0.0308, -1.0503]], "total_site_moment_bohr_magnetons": 0.0, "start_made_by": "relaxation in the learned potential PET-OMat", "start_angstrom": {"symbols": ["Al", "Al", "Al", "Al", "Al", "Al", "Al", "Al", "Al", "Al", "Al", "Al", "Al", "Al", "Al", "Al", "Al", "Al", "Al", "Al", "Al", "Al", "Al", "Al", "Al", "Al", "Al", "Al", "Al", "Al", "Al", "Al", "Al", "Al", "Al", "Al", "Al", "Al", "Al", "Al", "Al", "Al", "Al", "Tl", "Al", "Al", "Al", "Al", "Al", "Al", "Al", "Al", "Al", "Al", "Al", "Al", "Al", "Al", "Al", "Al", "Al", "Al", "Al", "Al", "Al", "Al", "Al", "Al", "Al", "Al", "Al", "Al", "Al", "Al", "Al", "Al", "Al", "Al", "Al", "Al", "Al", "Al", "Al", "Al", "Al", "Al", "Al", "Al"], "cell": [[7.9864, 0.0, 0.0], [0.0, 8.929067, 0.0], [1.963323, -0.967316, 20.647925]], "positions": [[3.970134, 7.976983, 16.330472], [3.970842, 5.303492, 16.998695], [1.972061, 7.068542, 17.940146], [1.972735, 4.41841, 18.877595], [3.968631, 6.188359, 19.720815], [9.950341, -0.946393, 20.634031], [2.003986, 1.809452, 0.879328], [3.999448, 3.573391, 1.738301], [3.996966, 0.93587, 2.692326], [2.000218, 2.650252, 3.602995], [1.999692, 0.013563, 4.343227], [1.975738, 6.183805, 15.074055], [3.985123, 8.015064, 13.801057], [1.98503, 0.873277, 13.125893], [1.986913, 7.109246, 12.189041], [3.995762, 0.007446, 11.234243], [7.97532, 6.236659, 10.405375], [1.991981, 8.023796, 9.53965], [3.986447, 0.915247, 8.56462], [3.940463, 7.145023, 7.713901], [1.991842, -0.003428, 6.903743], [3.979001, 1.849428, 5.622246], [5.968284, 3.513468, 16.329947], [5.967193, 0.840291, 17.003546], [3.969706, 2.600955, 17.937475], [3.97003, -0.047045, 18.881617], [5.965743, 1.717646, 19.729631], [3.968217, 3.509888, 20.617188], [4.006228, 6.276157, 0.862071], [5.997019, 8.047276, 1.769754], [5.995188, 5.36729, 2.65009], [3.948244, 7.160923, 3.533617], [3.899711, 4.464597, 4.324103], [3.972576, 1.718084, 15.070112], [5.978584, 3.544248, 13.802571], [3.982563, 5.339062, 13.131976], [3.984452, 2.639842, 12.178261], [5.982285, 4.462839, 11.247154], [1.9907, 1.770784, 10.39002], [3.98819, 3.539003, 9.515019], [5.98591, 5.347349, 8.601683], [5.986936, 2.732052, 7.609341], [3.896317, 4.448232, 6.921034], [5.99153, 6.299312, 5.621578], [7.962486, 7.979899, 16.332769], [7.963256, 5.306831, 17.004816], [5.966415, 7.068626, 17.939456], [5.966538, 4.418441, 18.877755], [7.962057, 6.189247, 19.734491], [5.972888, -0.947074, 20.634224], [5.997387, 1.810817, 0.903054], [7.994249, 3.573409, 1.738298], [7.993324, 0.935866, 2.693041], [5.993428, 2.749679, 3.638499], [5.991984, 0.130007, 4.334008], [5.970243, 6.184568, 15.067355], [7.971827, 8.014449, 13.803174], [5.978489, 0.87615, 13.120448], [5.980826, 7.110965, 12.171446], [7.969168, 0.007041, 11.235032], [3.991755, 6.237205, 10.404908], [5.985262, 8.011782, 9.482998], [7.985342, 0.916281, 8.566197], [8.033316, 7.144457, 7.716095], [5.988482, 0.114353, 6.914832], [8.003282, 1.850152, 5.621594], [1.971725, 3.512375, 16.331691], [1.974105, 0.839608, 17.00492], [7.961872, 2.601032, 17.940478], [7.963052, -0.043982, 18.887495], [1.972566, 1.717732, 19.729387], [7.961456, 3.506256, 20.62124], [7.988594, 6.276657, 0.862447], [2.003422, 8.06019, 1.716553], [2.001305, 5.37671, 2.625147], [8.039679, 7.161872, 3.535496], [8.08346, 4.465017, 4.32489], [7.967164, 1.717617, 15.069534], [1.985439, 3.544596, 13.803958], [7.974261, 5.338688, 13.132215], [7.976887, 2.640172, 12.178357], [1.989829, 4.465478, 11.252178], [5.98422, 1.774503, 10.364724], [7.983111, 3.539601, 9.515862], [1.993329, 5.355277, 8.627968], [1.994437, 2.634364, 7.644675], [8.077761, 4.446873, 6.921707], [1.996545, 6.32175, 5.622471]]}, "relaxed_by_dft_angstrom": {"symbols": ["Al", "Al", "Al", "Al", "Al", "Al", "Al", "Al", "Al", "Al", "Al", "Al", "Al", "Al", "Al", "Al", "Al", "Al", "Al", "Al", "Al", "Al", "Al", "Al", "Al", "Al", "Al", "Al", "Al", "Al", "Al", "Al", "Al", "Al", "Al", "Al", "Al", "Al", "Al", "Al", "Al", "Al", "Al", "Tl", "Al", "Al", "Al", "Al", "Al", "Al", "Al", "Al", "Al", "Al", "Al", "Al", "Al", "Al", "Al", "Al", "Al", "Al", "Al", "Al", "Al", "Al", "Al", "Al", "Al", "Al", "Al", "Al", "Al", "Al", "Al", "Al", "Al", "Al", "Al", "Al", "Al", "Al", "Al", "Al", "Al", "Al", "Al", "Al"], "cell": [[7.9864, 0.0, 0.0], [0.0, 8.929067, 0.0], [1.963323, -0.967316, 20.647925]], "positions": [[3.970427, 7.967749, 16.331583], [3.971495, 5.29861, 17.008031], [1.971669, 7.067896, 17.946231], [1.970578, 4.422799, 18.882067], [3.967916, 6.192923, 19.72937], [9.950349, -0.945257, 20.642683], [2.00304, 1.811722, 0.885905], [3.99543, 3.577782, 1.738633], [3.995044, 0.939736, 2.693582], [2.002026, 2.663893, 3.605232], [2.002112, 0.019667, 4.343586], [1.978788, 6.169398, 15.068545], [3.988808, 8.013515, 13.798333], [1.987022, 0.876282, 13.111096], [1.988353, 7.115518, 12.184455], [3.993316, 0.013491, 11.223801], [7.977629, 6.239951, 10.398188], [1.990052, 8.01763, 9.532021], [3.981866, 0.911423, 8.557389], [3.941502, 7.139566, 7.710543], [1.993298, -0.01401, 6.899243], [3.980767, 1.859948, 5.620897], [5.967747, 3.498593, 16.331159], [5.967028, 0.832315, 17.014443], [3.969162, 2.599381, 17.945224], [3.96774, -0.043408, 18.889789], [5.966506, 1.722601, 19.735933], [3.967045, 3.513893, 20.625214], [4.001127, 6.277301, 0.872182], [5.995613, 8.044081, 1.770505], [5.995938, 5.371721, 2.645043], [3.949036, 7.169481, 3.546284], [3.921479, 4.469814, 4.326336], [3.97778, 1.702624, 15.066972], [5.981191, 3.540073, 13.800634], [3.984691, 5.341031, 13.119311], [3.986641, 2.644691, 12.173793], [5.981593, 4.468838, 11.238637], [1.989042, 1.774147, 10.382143], [3.981341, 3.540598, 9.517027], [5.98341, 5.344319, 8.605681], [5.985157, 2.722577, 7.615196], [3.909346, 4.445831, 6.918645], [5.991078, 6.33022, 5.622937], [7.963773, 7.967913, 16.332538], [7.964138, 5.298923, 17.009879], [5.966396, 7.067542, 17.947095], [5.96634, 4.421965, 18.882837], [7.96076, 6.192276, 19.738521], [5.96992, -0.94509, 20.642724], [5.996428, 1.812111, 0.908306], [7.996405, 3.577341, 1.73828], [7.997253, 0.939815, 2.693539], [5.994651, 2.747165, 3.634749], [5.995619, 0.132772, 4.329656], [5.973919, 6.16828, 15.069822], [7.972574, 8.014444, 13.798487], [5.980387, 0.877596, 13.099914], [5.981924, 7.113073, 12.170479], [7.970055, 0.013993, 11.223778], [3.987286, 6.239874, 10.397959], [5.983333, 8.007905, 9.485121], [7.985955, 0.9109, 8.55593], [8.028979, 7.139876, 7.710515], [5.98448, 0.110321, 6.914709], [8.002552, 1.858544, 5.621924], [1.973862, 3.499219, 16.331712], [1.975084, 0.833273, 17.012701], [7.962567, 2.598632, 17.943066], [7.961626, -0.042987, 18.893253], [1.968824, 1.722788, 19.73497], [7.960614, 3.511908, 20.629911], [7.99195, 6.277139, 0.871268], [2.00288, 8.055159, 1.72689], [2.003374, 5.379874, 2.642796], [8.040519, 7.168579, 3.544661], [8.069272, 4.47009, 4.325514], [7.967895, 1.701003, 15.065687], [1.987036, 3.540489, 13.801713], [7.975518, 5.341916, 13.119516], [7.976607, 2.64524, 12.172629], [1.988435, 4.472612, 11.245176], [5.982412, 1.778623, 10.354028], [7.984448, 3.540758, 9.516314], [1.990353, 5.351225, 8.610793], [1.992039, 2.634506, 7.643821], [8.062207, 4.445027, 6.917686], [1.998677, 6.311707, 5.62206]]}}, {"cell": "Σ5(210) tilt boundary with one Tl", "site": "in place of one Al, 0.4 Å from site 3, 11 neighbours at 2.86–3.26 Å and the next at 3.59", "energy_from_the_grain_eV": -0.734, "k_mesh": [6, 6, 3], "energy_eV": -58467.413724056285, "stress_GPa": [[0.4981, -0.006, -0.0191], [-0.006, 0.2557, 0.1103], [-0.0191, 0.1103, -0.8249]], "total_site_moment_bohr_magnetons": 0.0, "start_made_by": "relaxation in the learned potential PET-OMat", "start_angstrom": {"symbols": ["Al", "Al", "Al", "Al", "Al", "Al", "Al", "Al", "Al", "Al", "Al", "Al", "Al", "Al", "Al", "Al", "Al", "Al", "Al", "Al", "Al", "Al", "Al", "Tl", "Al", "Al", "Al", "Al", "Al", "Al", "Al", "Al", "Al", "Al", "Al", "Al", "Al", "Al", "Al", "Al", "Al", "Al", "Al", "Al", "Al", "Al", "Al", "Al", "Al", "Al", "Al", "Al", "Al", "Al", "Al", "Al", "Al", "Al", "Al", "Al", "Al", "Al", "Al", "Al", "Al", "Al", "Al", "Al", "Al", "Al", "Al", "Al", "Al", "Al", "Al", "Al", "Al", "Al", "Al", "Al", "Al", "Al", "Al", "Al", "Al", "Al", "Al", "Al"], "cell": [[7.9864, 0.0, 0.0], [0.0, 8.929067, 0.0], [1.963323, -0.967316, 20.647925]], "positions": [[3.77782, 7.834399, 16.332875], [3.922717, 5.271741, 17.08468], [1.977439, 7.010144, 18.134183], [1.976233, 4.369736, 18.958319], [3.996856, 6.158424, 19.816147], [9.960764, -0.952653, 20.727909], [2.005645, 1.79957, 0.952243], [4.003232, 3.565692, 1.800651], [4.000672, 0.915451, 2.731339], [2.004613, 2.68348, 3.683384], [2.008621, 0.015094, 4.366318], [1.976693, 6.110846, 15.011311], [3.967648, 8.044097, 13.79363], [1.980771, 0.877396, 12.970949], [1.983285, 7.120727, 12.132723], [3.996856, 0.023705, 11.183124], [7.973453, 6.26374, 10.324113], [1.988371, 8.02759, 9.467889], [3.986142, 0.924667, 8.523056], [3.988302, 7.154202, 7.577032], [1.990824, 0.015942, 6.899231], [3.994078, 1.826606, 5.628601], [5.971921, 3.679853, 16.345402], [5.970008, 0.774032, 16.524563], [3.968868, 2.610234, 17.996776], [3.967905, -0.069612, 18.912079], [5.969232, 1.702442, 19.784396], [3.969582, 3.501077, 20.715042], [4.004055, 6.266194, 0.967333], [5.993897, 8.037469, 1.805485], [5.998146, 5.3852, 2.754958], [3.998525, 7.147162, 3.687861], [3.997634, 4.474906, 4.366982], [3.762653, 1.79344, 14.89624], [5.973729, 3.566725, 13.793722], [3.996851, 5.377833, 13.065587], [3.987738, 2.683147, 12.115811], [5.977903, 4.501808, 11.199746], [1.986842, 1.800913, 10.304695], [3.98798, 3.566118, 9.459785], [5.982241, 5.388439, 8.529601], [5.984604, 2.686696, 7.579467], [3.989875, 4.48167, 6.899213], [5.989372, 6.291674, 5.633552], [8.167117, 7.83511, 16.33332], [8.01964, 5.271542, 17.085316], [5.97063, 7.006516, 17.937424], [5.969743, 4.384748, 18.954027], [7.941578, 6.158344, 19.816443], [5.968077, -0.953293, 20.65858], [6.002476, 1.7994, 0.952985], [7.996786, 3.566778, 1.81544], [7.99344, 0.920507, 2.762782], [5.992033, 2.683221, 3.683958], [5.986183, 0.014268, 4.367657], [5.970528, 6.238502, 15.064325], [7.980196, 8.043918, 13.793372], [5.973674, 0.908521, 13.096093], [5.97591, 7.152437, 12.150918], [7.959283, 0.023587, 11.183111], [3.98566, 6.264064, 10.32478], [5.981556, 8.022946, 9.464209], [7.979229, 0.924491, 8.523709], [7.980839, 7.153402, 7.575223], [5.983944, 0.01518, 6.900602], [7.986762, 1.827362, 5.632598], [1.978414, 3.495923, 16.315666], [1.978113, 0.854889, 17.07335], [7.972276, 2.609342, 17.996716], [7.97091, -0.069521, 18.912268], [1.976011, 1.702199, 19.809019], [7.967041, 3.500382, 20.715369], [7.996961, 6.268164, 0.961155], [2.011732, 8.037735, 1.804622], [2.003906, 5.385293, 2.754985], [7.991601, 7.152828, 3.690806], [7.990638, 4.478807, 4.367537], [8.176216, 1.79406, 14.896061], [1.9795, 3.615913, 13.734004], [7.951661, 5.37848, 13.064035], [7.964173, 2.682579, 12.114767], [1.985274, 4.493469, 11.172302], [5.978898, 1.80026, 10.328207], [7.974935, 3.565684, 9.460252], [1.989486, 5.393543, 8.51924], [1.991981, 2.69113, 7.570261], [7.977488, 4.481049, 6.89933], [1.997406, 6.293503, 5.632602]]}, "relaxed_by_dft_angstrom": {"symbols": ["Al", "Al", "Al", "Al", "Al", "Al", "Al", "Al", "Al", "Al", "Al", "Al", "Al", "Al", "Al", "Al", "Al", "Al", "Al", "Al", "Al", "Al", "Al", "Tl", "Al", "Al", "Al", "Al", "Al", "Al", "Al", "Al", "Al", "Al", "Al", "Al", "Al", "Al", "Al", "Al", "Al", "Al", "Al", "Al", "Al", "Al", "Al", "Al", "Al", "Al", "Al", "Al", "Al", "Al", "Al", "Al", "Al", "Al", "Al", "Al", "Al", "Al", "Al", "Al", "Al", "Al", "Al", "Al", "Al", "Al", "Al", "Al", "Al", "Al", "Al", "Al", "Al", "Al", "Al", "Al", "Al", "Al", "Al", "Al", "Al", "Al", "Al", "Al"], "cell": [[7.9864, 0.0, 0.0], [0.0, 8.929067, 0.0], [1.963323, -0.967316, 20.647925]], "positions": [[3.862746, 7.845213, 16.333374], [3.933642, 5.271225, 17.083412], [1.975065, 7.034789, 18.057264], [1.97475, 4.392045, 18.948547], [3.974011, 6.160084, 19.803785], [9.960192, -0.967111, 20.70137], [2.003368, 1.790498, 0.951786], [4.002586, 3.557104, 1.797086], [4.002221, 0.91601, 2.734277], [2.005288, 2.68843, 3.676713], [2.006817, 0.022685, 4.36584], [1.98004, 6.118812, 15.047955], [3.973967, 8.049731, 13.78816], [1.983869, 0.894316, 12.99493], [1.985717, 7.133325, 12.141654], [3.988119, 0.028375, 11.181887], [7.971534, 6.260497, 10.326009], [1.986801, 8.019664, 9.474292], [3.985289, 0.918773, 8.52105], [3.986355, 7.150962, 7.585472], [1.988354, 0.015851, 6.902946], [3.994981, 1.840549, 5.625779], [5.967617, 3.660133, 16.33543], [5.972003, 0.818383, 16.656924], [3.954877, 2.61392, 18.009711], [3.953855, -0.071493, 18.928916], [5.967037, 1.703995, 19.798314], [3.968705, 3.497197, 20.706928], [4.002817, 6.255528, 0.957269], [5.993667, 8.027794, 1.799287], [5.998617, 5.382915, 2.747658], [4.000229, 7.155844, 3.682344], [4.000688, 4.487474, 4.361249], [3.815554, 1.787415, 14.918899], [5.978285, 3.574911, 13.784203], [3.987252, 5.377755, 13.060389], [3.983314, 2.682252, 12.118634], [5.978195, 4.497477, 11.195205], [1.985978, 1.799796, 10.309221], [3.987463, 3.561019, 9.463024], [5.979736, 5.387931, 8.521264], [5.981497, 2.687029, 7.584071], [3.985714, 4.48426, 6.896115], [5.991778, 6.30707, 5.63151], [8.078869, 7.844955, 16.331679], [8.004132, 5.27122, 17.081866], [5.968426, 6.997245, 17.973118], [5.966949, 4.392471, 18.949634], [7.960636, 6.15963, 19.802229], [5.966701, -0.967489, 20.66704], [6.001892, 1.790537, 0.950851], [7.994638, 3.561835, 1.804949], [7.99639, 0.916533, 2.742514], [5.996286, 2.689483, 3.67588], [5.996148, 0.023209, 4.362097], [5.973276, 6.204685, 15.048973], [7.981044, 8.047852, 13.786227], [5.978168, 0.912663, 13.066202], [5.977975, 7.147089, 12.142895], [7.968887, 0.027835, 11.180974], [3.986657, 6.260542, 10.325465], [5.979612, 8.022829, 9.468545], [7.974846, 0.919713, 8.520547], [7.978046, 7.151497, 7.587566], [5.981615, 0.017469, 6.89768], [7.986821, 1.843513, 5.627256], [1.976029, 3.483156, 16.331384], [1.976092, 0.821573, 17.046823], [7.981101, 2.615621, 18.00965], [7.981966, -0.07193, 18.928035], [1.973783, 1.699923, 19.793534], [7.96391, 3.497205, 20.70602], [7.995671, 6.257842, 0.953166], [2.01041, 8.027885, 1.801151], [2.006074, 5.382443, 2.745806], [7.994098, 7.154308, 3.678497], [7.995669, 4.484838, 4.365022], [8.133693, 1.782933, 14.916072], [1.983827, 3.603101, 13.754948], [7.967601, 5.377562, 13.058313], [7.973487, 2.682431, 12.117736], [1.985598, 4.497582, 11.177171], [5.978877, 1.794418, 10.32484], [7.971687, 3.561295, 9.463931], [1.987833, 5.386236, 8.521193], [1.989678, 2.687898, 7.578317], [7.978116, 4.485175, 6.898603], [1.996696, 6.308031, 5.632877]]}}, {"cell": "Σ5(210) tilt boundary with one Tl", "site": "in place of one Al, 0.2 Å from site 1, with like sites only 2.54 Å apart, 10 neighbours at 2.59–3.20 Å and the next at 3.91", "energy_from_the_grain_eV": -0.659, "k_mesh": [6, 6, 3], "energy_eV": -58467.323798538, "stress_GPa": [[0.5757, 0.0003, -0.0151], [0.0003, 0.2483, 0.0533], [-0.0151, 0.0533, -1.0373]], "total_site_moment_bohr_magnetons": 0.0, "start_made_by": "relaxation in the learned potential PET-OMat", "start_angstrom": {"symbols": ["Al", "Al", "Al", "Al", "Al", "Al", "Al", "Al", "Al", "Al", "Al", "Al", "Tl", "Al", "Al", "Al", "Al", "Al", "Al", "Al", "Al", "Al", "Al", "Al", "Al", "Al", "Al", "Al", "Al", "Al", "Al", "Al", "Al", "Al", "Al", "Al", "Al", "Al", "Al", "Al", "Al", "Al", "Al", "Al", "Al", "Al", "Al", "Al", "Al", "Al", "Al", "Al", "Al", "Al", "Al", "Al", "Al", "Al", "Al", "Al", "Al", "Al", "Al", "Al", "Al", "Al", "Al", "Al", "Al", "Al", "Al", "Al", "Al", "Al", "Al", "Al", "Al", "Al", "Al", "Al", "Al", "Al", "Al", "Al", "Al", "Al", "Al", "Al"], "cell": [[7.9864, 0.0, 0.0], [0.0, 8.929067, 0.0], [1.963323, -0.967316, 20.647925]], "positions": [[3.963542, 7.92102, 16.52982], [3.969278, 5.265688, 16.992143], [1.938417, 7.041615, 18.011048], [1.987526, 4.399473, 18.931688], [3.966071, 6.179544, 19.768452], [9.952504, -0.955465, 20.691668], [2.001684, 1.814062, 0.963238], [4.001909, 3.575123, 1.78942], [3.997713, 0.9261, 2.73136], [1.999028, 2.691987, 3.676451], [1.997109, 0.016483, 4.341528], [1.852676, 6.064011, 15.121239], [3.99106, 8.161279, 13.939001], [1.87709, 0.94442, 13.000744], [1.956642, 7.109006, 12.086802], [3.988087, 0.038049, 11.12626], [7.98418, 6.244273, 10.274501], [1.996103, 8.02294, 9.431289], [3.991528, 0.933764, 8.477328], [3.993419, 7.151347, 7.569065], [1.995522, 0.011564, 6.870652], [3.995401, 1.829822, 5.605161], [6.01833, 3.487414, 16.353942], [5.958489, 0.823502, 17.044006], [3.968006, 2.605779, 17.980214], [3.967477, -0.028649, 18.983319], [5.964377, 1.712927, 19.781112], [3.966233, 3.506735, 20.692064], [3.995756, 6.269344, 0.943817], [5.994899, 8.039167, 1.793339], [5.992066, 5.390252, 2.733139], [3.994906, 7.154276, 3.667848], [3.99357, 4.484435, 4.351634], [3.967679, 2.007897, 15.141361], [6.010466, 3.542126, 13.786532], [3.984592, 5.314167, 13.112435], [3.985372, 2.62664, 12.158326], [5.962743, 4.480068, 11.182643], [1.993731, 1.800171, 10.28235], [3.991119, 3.560741, 9.457817], [5.981541, 5.386398, 8.510771], [5.993645, 2.689673, 7.54626], [3.994094, 4.478999, 6.885886], [5.988693, 6.291675, 5.608811], [7.960445, 7.948719, 16.331071], [7.962457, 5.276535, 17.118184], [5.992649, 7.04205, 18.00663], [5.947464, 4.40022, 18.931771], [7.958897, 6.166244, 19.810635], [5.965554, -0.956715, 20.690967], [5.99486, 1.804684, 0.932259], [7.987139, 3.574268, 1.786425], [7.988323, 0.926589, 2.732603], [5.991125, 2.690752, 3.665708], [5.989932, 0.019746, 4.343484], [6.094833, 6.057758, 15.113989], [7.978139, 7.993488, 13.773636], [6.09365, 0.943109, 12.990657], [6.0199, 7.107712, 12.082296], [7.983818, 0.015166, 11.14148], [3.989886, 6.266698, 10.340562], [5.987521, 8.024342, 9.431294], [7.986008, 0.921589, 8.49464], [7.986619, 7.151398, 7.544573], [5.991018, 0.011438, 6.871701], [7.987309, 1.829963, 5.60778], [1.920621, 3.486783, 16.354319], [1.976299, 0.824507, 17.044824], [7.959948, 2.572356, 18.006728], [7.959768, -0.067183, 18.917561], [1.969201, 1.712608, 19.778901], [7.958838, 3.509046, 20.68337], [7.994149, 6.269447, 0.944167], [2.001189, 8.036187, 1.784616], [2.000327, 5.388962, 2.733211], [7.988245, 7.153995, 3.669003], [7.986232, 4.483368, 4.343817], [7.965196, 1.655702, 15.074879], [1.954818, 3.549755, 13.78604], [7.975346, 5.346506, 13.03869], [7.98108, 2.720654, 12.052961], [2.013965, 4.481939, 11.182349], [5.986673, 1.800495, 10.280217], [7.984997, 3.569938, 9.425624], [2.002794, 5.385815, 8.509165], [1.99247, 2.690327, 7.545211], [7.985506, 4.486451, 6.873323], [2.001027, 6.29202, 5.609603]]}, "relaxed_by_dft_angstrom": {"symbols": ["Al", "Al", "Al", "Al", "Al", "Al", "Al", "Al", "Al", "Al", "Al", "Al", "Tl", "Al", "Al", "Al", "Al", "Al", "Al", "Al", "Al", "Al", "Al", "Al", "Al", "Al", "Al", "Al", "Al", "Al", "Al", "Al", "Al", "Al", "Al", "Al", "Al", "Al", "Al", "Al", "Al", "Al", "Al", "Al", "Al", "Al", "Al", "Al", "Al", "Al", "Al", "Al", "Al", "Al", "Al", "Al", "Al", "Al", "Al", "Al", "Al", "Al", "Al", "Al", "Al", "Al", "Al", "Al", "Al", "Al", "Al", "Al", "Al", "Al", "Al", "Al", "Al", "Al", "Al", "Al", "Al", "Al", "Al", "Al", "Al", "Al", "Al", "Al"], "cell": [[7.9864, 0.0, 0.0], [0.0, 8.929067, 0.0], [1.963323, -0.967316, 20.647925]], "positions": [[3.96449, 7.936806, 16.495094], [3.969259, 5.272653, 17.027397], [1.947529, 7.047031, 18.004477], [1.979103, 4.403671, 18.93289], [3.966068, 6.179454, 19.769605], [9.951575, -0.960206, 20.68938], [2.001184, 1.80738, 0.957423], [3.99959, 3.570732, 1.787924], [3.999769, 0.927245, 2.729093], [2.001785, 2.69909, 3.670427], [2.001484, 0.025973, 4.339255], [1.85575, 6.053805, 15.1282], [3.991836, 8.107017, 13.907178], [1.904516, 0.950368, 12.997906], [1.948285, 7.119393, 12.080181], [3.988033, 0.047847, 11.130001], [7.98252, 6.245303, 10.2825], [1.994976, 8.021646, 9.44119], [3.988706, 0.922267, 8.481996], [3.991526, 7.146923, 7.576115], [1.991458, 0.009093, 6.871916], [3.995858, 1.84141, 5.603577], [5.998601, 3.479094, 16.355407], [5.9675, 0.823924, 17.063733], [3.96649, 2.599399, 17.987477], [3.965815, -0.036612, 18.974919], [5.962159, 1.712596, 19.783602], [3.964508, 3.505329, 20.688036], [3.993917, 6.264778, 0.939462], [5.993225, 8.032962, 1.791776], [5.993227, 5.390016, 2.727294], [3.996984, 7.158053, 3.660968], [3.998807, 4.493279, 4.34841], [3.970389, 1.932959, 15.121604], [6.003881, 3.550458, 13.788545], [3.987315, 5.311374, 13.067512], [3.987429, 2.660477, 12.13761], [5.978984, 4.486624, 11.17899], [1.99508, 1.798053, 10.288156], [3.989122, 3.557731, 9.462298], [5.980679, 5.3786, 8.509752], [5.991005, 2.686098, 7.558807], [3.990486, 4.476932, 6.885101], [5.992508, 6.305205, 5.609655], [7.961872, 7.947741, 16.336076], [7.961841, 5.269839, 17.112481], [5.984393, 7.047551, 18.001648], [5.953088, 4.403557, 18.93249], [7.958062, 6.16966, 19.801153], [5.964353, -0.959865, 20.688539], [5.993921, 1.798298, 0.932652], [7.988541, 3.570684, 1.78897], [7.989283, 0.927883, 2.73049], [5.992455, 2.695005, 3.659287], [5.99331, 0.028213, 4.345203], [6.096184, 6.049834, 15.123547], [7.981003, 8.017421, 13.774501], [6.070825, 0.948825, 12.991017], [6.029886, 7.119592, 12.077467], [7.982794, 0.027803, 11.149713], [3.988868, 6.261369, 10.325157], [5.984208, 8.021269, 9.442041], [7.984118, 0.916007, 8.500494], [7.983417, 7.146868, 7.570523], [5.989867, 0.012476, 6.875765], [7.987686, 1.845333, 5.606642], [1.938201, 3.479749, 16.355432], [1.968211, 0.824758, 17.065601], [7.959627, 2.581187, 18.00248], [7.958344, -0.06509, 18.923841], [1.968185, 1.711764, 19.784186], [7.958025, 3.502687, 20.683754], [7.994464, 6.264531, 0.940076], [2.001354, 8.033524, 1.781046], [2.002515, 5.388603, 2.729602], [7.990274, 7.158549, 3.65766], [7.989363, 4.493973, 4.343782], [7.968826, 1.66867, 15.071458], [1.966103, 3.556727, 13.788455], [7.977828, 5.359804, 13.044937], [7.981591, 2.711638, 12.077469], [1.997115, 4.487356, 11.179043], [5.982892, 1.797889, 10.287492], [7.98286, 3.557922, 9.43834], [1.999181, 5.379296, 8.509197], [1.990603, 2.684055, 7.557656], [7.984255, 4.488378, 6.876314], [1.997304, 6.301714, 5.610888]]}}, {"cell": "clean Σ9(221) tilt boundary", "dft_version": "0.2.0", "k_mesh": [6, 6, 2], "energy_eV": -51873.95274300951, "stress_GPa": [[0.6653, -0.0, -0.0], [-0.0, 0.4298, -0.0756], [-0.0, -0.0756, -0.1205]], "total_site_moment_bohr_magnetons": 0.0, "start_made_by": "relaxation in the learned potential PET-OMat", "start_angstrom": {"symbols": ["Al", "Al", "Al", "Al", "Al", "Al", "Al", "Al", "Al", "Al", "Al", "Al", "Al", "Al", "Al", "Al", "Al", "Al", "Al", "Al", "Al", "Al", "Al", "Al", "Al", "Al", "Al", "Al", "Al", "Al", "Al", "Al", "Al", "Al", "Al", "Al", "Al", "Al", "Al", "Al", "Al", "Al", "Al", "Al", "Al", "Al", "Al", "Al", "Al", "Al", "Al", "Al", "Al", "Al", "Al", "Al", "Al", "Al", "Al", "Al", "Al", "Al", "Al", "Al", "Al", "Al", "Al", "Al", "Al", "Al", "Al", "Al", "Al", "Al", "Al", "Al", "Al", "Al", "Al", "Al", "Al", "Al", "Al", "Al", "Al", "Al", "Al", "Al", "Al", "Al", "Al", "Al", "Al", "Al", "Al", "Al"], "cell": [[8.470856, 0.0, 0.0], [0.0, 8.470856, 0.0], [-0.0, -1.976533, 22.169873]], "positions": [[0.696981, 6.234235, 17.330133], [2.10879, 0.186205, 16.924385], [0.696981, 1.96728, 18.621892], [2.10879, 4.391044, 18.980704], [0.696981, -1.683618, 19.920353], [2.10879, 0.587889, 20.543976], [0.696981, 2.988031, 21.191383], [2.10879, 5.304702, 21.759375], [0.696981, 1.185464, 0.437215], [2.10879, 3.502134, 1.005208], [0.696981, 5.902277, 1.652615], [2.10879, 8.173784, 2.276238], [0.696981, 2.099122, 3.215887], [2.10879, 4.522885, 3.574698], [0.696981, 6.30396, 5.272205], [2.10879, 0.255931, 4.866457], [0.696981, 2.575184, 16.034259], [2.10879, 4.859469, 15.412936], [0.696981, -1.197228, 14.764753], [2.10879, 1.113983, 14.130154], [0.696981, 3.473735, 13.374828], [2.10879, 5.840253, 12.779496], [0.696981, -0.286709, 12.099228], [2.10879, 2.048191, 11.437266], [0.696981, 4.441974, 10.759324], [2.10879, 6.776875, 10.097363], [0.696981, 0.649913, 9.417095], [2.10879, 3.016431, 8.821762], [0.696981, 5.376183, 8.066436], [2.10879, 7.687393, 7.431838], [0.696981, 1.630697, 6.783655], [2.10879, 3.914982, 6.162332], [3.5206, 6.234235, 17.330133], [4.932409, 0.186205, 16.924385], [3.5206, 1.96728, 18.621892], [4.932409, 4.391044, 18.980704], [3.5206, -1.683618, 19.920353], [4.932409, 0.587889, 20.543976], [3.5206, 2.988031, 21.191383], [4.932409, 5.304702, 21.759375], [3.5206, 1.185464, 0.437215], [4.932409, 3.502134, 1.005208], [3.5206, 5.902277, 1.652615], [4.932409, 8.173784, 2.276238], [3.5206, 2.099122, 3.215887], [4.932409, 4.522885, 3.574698], [3.5206, 6.30396, 5.272205], [4.932409, 0.255931, 4.866457], [3.5206, 2.575184, 16.034259], [4.932409, 4.859469, 15.412936], [3.5206, -1.197228, 14.764753], [4.932409, 1.113983, 14.130154], [3.5206, 3.473735, 13.374828], [4.932409, 5.840253, 12.779496], [3.5206, -0.286709, 12.099228], [4.932409, 2.048191, 11.437266], [3.5206, 4.441974, 10.759324], [4.932409, 6.776875, 10.097363], [3.5206, 0.649913, 9.417095], [4.932409, 3.016431, 8.821762], [3.5206, 5.376183, 8.066436], [4.932409, 7.687393, 7.431838], [3.5206, 1.630697, 6.783655], [4.932409, 3.914982, 6.162332], [6.344218, 6.234235, 17.330133], [7.756028, 0.186205, 16.924385], [6.344218, 1.96728, 18.621892], [7.756028, 4.391044, 18.980704], [6.344218, -1.683618, 19.920353], [7.756028, 0.587889, 20.543976], [6.344218, 2.988031, 21.191383], [7.756028, 5.304702, 21.759375], [6.344218, 1.185464, 0.437215], [7.756028, 3.502134, 1.005208], [6.344218, 5.902277, 1.652615], [7.756028, 8.173784, 2.276238], [6.344218, 2.099122, 3.215887], [7.756028, 4.522885, 3.574698], [6.344218, 6.30396, 5.272205], [7.756028, 0.255931, 4.866457], [6.344218, 2.575184, 16.034259], [7.756028, 4.859469, 15.412936], [6.344218, -1.197228, 14.764753], [7.756028, 1.113983, 14.130154], [6.344218, 3.473735, 13.374828], [7.756028, 5.840253, 12.779496], [6.344218, -0.286709, 12.099228], [7.756028, 2.048191, 11.437266], [6.344218, 4.441974, 10.759324], [7.756028, 6.776875, 10.097363], [6.344218, 0.649913, 9.417095], [7.756028, 3.016431, 8.821762], [6.344218, 5.376183, 8.066436], [7.756028, 7.687393, 7.431838], [6.344218, 1.630697, 6.783655], [7.756028, 3.914982, 6.162332]]}, "relaxed_by_dft_angstrom": {"symbols": ["Al", "Al", "Al", "Al", "Al", "Al", "Al", "Al", "Al", "Al", "Al", "Al", "Al", "Al", "Al", "Al", "Al", "Al", "Al", "Al", "Al", "Al", "Al", "Al", "Al", "Al", "Al", "Al", "Al", "Al", "Al", "Al", "Al", "Al", "Al", "Al", "Al", "Al", "Al", "Al", "Al", "Al", "Al", "Al", "Al", "Al", "Al", "Al", "Al", "Al", "Al", "Al", "Al", "Al", "Al", "Al", "Al", "Al", "Al", "Al", "Al", "Al", "Al", "Al", "Al", "Al", "Al", "Al", "Al", "Al", "Al", "Al", "Al", "Al", "Al", "Al", "Al", "Al", "Al", "Al", "Al", "Al", "Al", "Al", "Al", "Al", "Al", "Al", "Al", "Al", "Al", "Al", "Al", "Al", "Al", "Al"], "cell": [[8.470856, 0.0, 0.0], [0.0, 8.470856, 0.0], [0.0, -1.976533, 22.169873]], "positions": [[0.696981, 6.229001, 17.336479], [2.10879, 0.177222, 16.872557], [0.696981, 1.940327, 18.605692], [2.10879, 4.371226, 19.00581], [0.696981, -1.684727, 19.921226], [2.10879, 0.599334, 20.554629], [0.696981, 2.985345, 21.175423], [2.10879, 5.308832, 21.767718], [0.696981, 1.181334, 0.428872], [2.10879, 3.50482, 1.021167], [0.696981, 5.890831, 1.641961], [2.10879, 8.174893, 2.275364], [0.696981, 2.118939, 3.190781], [2.10879, 4.549839, 3.590899], [0.696981, 6.312944, 5.324033], [2.10879, 0.261165, 4.860111], [0.696981, 2.576846, 16.02574], [2.10879, 4.871409, 15.406802], [0.696981, -1.206397, 14.759712], [2.10879, 1.113511, 14.11714], [0.696981, 3.477314, 13.383515], [2.10879, 5.834682, 12.773413], [0.696981, -0.284554, 12.097152], [2.10879, 2.055143, 11.438552], [0.696981, 4.435023, 10.758039], [2.10879, 6.774719, 10.099438], [0.696981, 0.655483, 9.423177], [2.10879, 3.012851, 8.813076], [0.696981, 5.376655, 8.079451], [2.10879, 7.696562, 7.436878], [0.696981, 1.618757, 6.789789], [2.10879, 3.913319, 6.170851], [3.5206, 6.229001, 17.336479], [4.932409, 0.177222, 16.872557], [3.5206, 1.940327, 18.605692], [4.932409, 4.371226, 19.00581], [3.5206, -1.684727, 19.921226], [4.932409, 0.599334, 20.554629], [3.5206, 2.985345, 21.175423], [4.932409, 5.308832, 21.767718], [3.5206, 1.181334, 0.428872], [4.932409, 3.50482, 1.021167], [3.5206, 5.890831, 1.641961], [4.932409, 8.174893, 2.275364], [3.5206, 2.118939, 3.190781], [4.932409, 4.549839, 3.590899], [3.5206, 6.312944, 5.324033], [4.932409, 0.261165, 4.860111], [3.5206, 2.576846, 16.02574], [4.932409, 4.871409, 15.406802], [3.5206, -1.206397, 14.759712], [4.932409, 1.113511, 14.11714], [3.5206, 3.477314, 13.383515], [4.932409, 5.834682, 12.773413], [3.5206, -0.284554, 12.097152], [4.932409, 2.055143, 11.438552], [3.5206, 4.435023, 10.758039], [4.932409, 6.774719, 10.099438], [3.5206, 0.655483, 9.423177], [4.932409, 3.012851, 8.813076], [3.5206, 5.376655, 8.079451], [4.932409, 7.696562, 7.436878], [3.5206, 1.618757, 6.789789], [4.932409, 3.913319, 6.170851], [6.344218, 6.229001, 17.336479], [7.756028, 0.177222, 16.872557], [6.344218, 1.940327, 18.605692], [7.756028, 4.371226, 19.00581], [6.344218, -1.684727, 19.921226], [7.756028, 0.599334, 20.554629], [6.344218, 2.985345, 21.175423], [7.756028, 5.308832, 21.767718], [6.344218, 1.181334, 0.428872], [7.756028, 3.50482, 1.021167], [6.344218, 5.890831, 1.641961], [7.756028, 8.174893, 2.275364], [6.344218, 2.118939, 3.190781], [7.756028, 4.549839, 3.590899], [6.344218, 6.312944, 5.324033], [7.756028, 0.261165, 4.860111], [6.344218, 2.576846, 16.02574], [7.756028, 4.871409, 15.406802], [6.344218, -1.206397, 14.759712], [7.756028, 1.113511, 14.11714], [6.344218, 3.477314, 13.383515], [7.756028, 5.834682, 12.773413], [6.344218, -0.284554, 12.097152], [7.756028, 2.055143, 11.438552], [6.344218, 4.435023, 10.758039], [7.756028, 6.774719, 10.099438], [6.344218, 0.655483, 9.423177], [7.756028, 3.012851, 8.813076], [6.344218, 5.376655, 8.079451], [7.756028, 7.696562, 7.436878], [6.344218, 1.618757, 6.789789], [7.756028, 3.913319, 6.170851]]}}, {"cell": "Σ9(221) tilt boundary with one Tl", "site": "in place of one Al, with the grains slid, 14 neighbours at 2.90–3.40 Å and the next at 4.20", "energy_from_the_grain_eV": -0.786, "k_mesh": [6, 6, 2], "energy_eV": -62791.23085248505, "stress_GPa": [[-0.0047, -0.0, -0.0], [-0.0, -0.2428, 0.1135], [-0.0, 0.1135, -0.6506]], "total_site_moment_bohr_magnetons": 0.0, "start_made_by": "relaxation in the learned potential PET-OMat", "start_angstrom": {"symbols": ["Al", "Al", "Al", "Al", "Al", "Al", "Al", "Al", "Al", "Al", "Al", "Al", "Al", "Al", "Al", "Al", "Al", "Al", "Al", "Al", "Al", "Al", "Al", "Al", "Al", "Al", "Al", "Al", "Al", "Al", "Al", "Al", "Al", "Al", "Al", "Al", "Al", "Al", "Al", "Al", "Al", "Al", "Al", "Al", "Al", "Al", "Al", "Al", "Al", "Al", "Al", "Al", "Al", "Al", "Al", "Al", "Al", "Al", "Al", "Al", "Al", "Al", "Tl", "Al", "Al", "Al", "Al", "Al", "Al", "Al", "Al", "Al", "Al", "Al", "Al", "Al", "Al", "Al", "Al", "Al", "Al", "Al", "Al", "Al", "Al", "Al", "Al", "Al", "Al", "Al", "Al", "Al", "Al", "Al", "Al", "Al"], "cell": [[8.470856, 0.0, 0.0], [0.0, 8.470856, 0.0], [0.0, -1.976533, 22.169873]], "positions": [[0.697633, 6.979805, 17.550152], [2.109206, 0.800697, 16.840906], [0.698436, 2.24396, 18.760526], [2.109595, 4.544111, 18.209105], [0.697826, -2.506816, 20.088854], [2.10979, -0.070859, 19.74414], [0.694821, 1.776517, 21.352312], [2.108539, 4.210684, 21.772522], [0.698738, 0.183047, 0.461926], [2.109885, 2.437151, 1.146384], [0.692932, 4.809713, 1.735044], [2.108548, 7.159276, 2.294168], [0.714981, 1.090665, 3.182771], [2.094385, 3.425023, 3.773516], [0.670841, 5.801399, 4.359237], [2.101815, -0.459174, 4.99861], [0.697449, 3.174917, 16.136778], [2.109038, 5.546332, 15.557431], [0.697115, -0.606391, 14.870433], [2.109071, 1.7379, 14.200734], [0.696268, 4.115022, 13.55073], [2.107825, 6.442065, 12.893048], [0.699244, 0.344838, 12.209452], [2.111564, 2.691445, 11.578329], [0.689069, 5.012336, 10.880448], [2.108042, 7.364323, 10.2864], [0.712247, 1.28988, 9.532182], [2.092922, 3.583683, 8.90239], [0.660075, 5.974682, 8.2757], [2.067665, 8.256636, 7.656251], [0.634067, 1.986564, 6.09354], [2.045402, 4.625724, 6.342453], [3.521544, 6.979278, 17.550612], [4.933882, 0.800697, 16.840906], [3.521544, 2.244345, 18.757601], [4.933493, 4.544111, 18.209105], [3.521544, -2.507822, 20.088], [4.933298, -0.070859, 19.74414], [3.521544, 1.78176, 21.346764], [4.93455, 4.210684, 21.772522], [3.521544, 0.1799, 0.461331], [4.933203, 2.437151, 1.146384], [3.521544, 4.81065, 1.728929], [4.93454, 7.159276, 2.294168], [3.521544, 1.07452, 3.149778], [4.948704, 3.425023, 3.773516], [3.521544, 5.763612, 4.374166], [4.941274, -0.459174, 4.99861], [3.521544, 3.174814, 16.135601], [4.934051, 5.546332, 15.557431], [3.521544, -0.607175, 14.872603], [4.934017, 1.7379, 14.200734], [3.521544, 4.117336, 13.552284], [4.935263, 6.442065, 12.893048], [3.521544, 0.338975, 12.215068], [4.931525, 2.691445, 11.578329], [3.521544, 5.015022, 10.88406], [4.935046, 7.364323, 10.2864], [3.521544, 1.271741, 9.5518], [4.950167, 3.583683, 8.90239], [3.521544, 5.959265, 8.26694], [4.975423, 8.256636, 7.656251], [3.521544, 2.066638, 6.366409], [4.997686, 4.625724, 6.342453], [6.345455, 6.979805, 17.550152], [7.756972, 0.801765, 16.840214], [6.344652, 2.24396, 18.760526], [7.756972, 4.543724, 18.210888], [6.345262, -2.506816, 20.088854], [7.756972, -0.070347, 19.742315], [6.348268, 1.776517, 21.352312], [7.756972, 4.209313, 21.77065], [6.344351, 0.183047, 0.461926], [7.756972, 2.431591, 1.167681], [6.350157, 4.809713, 1.735044], [7.756972, 7.181931, 2.293925], [6.328108, 1.090665, 3.182771], [7.756972, 3.392006, 3.802716], [6.372247, 5.801399, 4.359237], [7.756972, -0.389845, 4.998661], [6.34564, 3.174917, 16.136778], [7.756972, 5.546699, 15.557265], [6.345974, -0.606391, 14.870433], [7.756972, 1.738886, 14.197092], [6.346821, 4.115022, 13.55073], [7.756972, 6.445504, 12.889393], [6.343844, 0.344838, 12.209452], [7.756972, 2.687697, 11.563693], [6.354019, 5.012336, 10.880448], [7.756972, 7.38936, 10.279904], [6.330841, 1.28988, 9.532182], [7.756972, 3.522511, 8.849373], [6.383013, 5.974682, 8.2757], [7.756972, 8.388972, 7.63215], [6.409022, 1.986564, 6.09354], [7.756972, 4.488998, 6.334249]]}, "relaxed_by_dft_angstrom": {"symbols": ["Al", "Al", "Al", "Al", "Al", "Al", "Al", "Al", "Al", "Al", "Al", "Al", "Al", "Al", "Al", "Al", "Al", "Al", "Al", "Al", "Al", "Al", "Al", "Al", "Al", "Al", "Al", "Al", "Al", "Al", "Al", "Al", "Al", "Al", "Al", "Al", "Al", "Al", "Al", "Al", "Al", "Al", "Al", "Al", "Al", "Al", "Al", "Al", "Al", "Al", "Al", "Al", "Al", "Al", "Al", "Al", "Al", "Al", "Al", "Al", "Al", "Al", "Tl", "Al", "Al", "Al", "Al", "Al", "Al", "Al", "Al", "Al", "Al", "Al", "Al", "Al", "Al", "Al", "Al", "Al", "Al", "Al", "Al", "Al", "Al", "Al", "Al", "Al", "Al", "Al", "Al", "Al", "Al", "Al", "Al", "Al"], "cell": [[8.470856, 0.0, 0.0], [0.0, 8.470856, 0.0], [0.0, -1.976533, 22.169873]], "positions": [[0.698306, 6.97047, 17.535987], [2.109906, 0.803595, 16.885847], [0.69965, 2.265011, 18.769353], [2.109499, 4.569546, 18.182031], [0.698032, -2.508633, 20.093518], [2.110037, -0.098506, 19.686643], [0.69519, 1.765378, 21.360534], [2.109133, 4.199318, 21.78742], [0.699205, 0.179198, 0.477809], [2.109582, 2.443338, 1.136083], [0.694982, 4.818532, 1.74827], [2.108055, 7.158064, 2.319779], [0.708101, 1.06807, 3.201324], [2.100912, 3.395333, 3.770871], [0.678575, 5.787871, 4.330244], [2.102314, -0.441046, 5.011582], [0.697666, 3.169078, 16.155024], [2.109867, 5.523203, 15.553712], [0.69785, -0.597813, 14.872452], [2.108647, 1.741295, 14.214676], [0.697336, 4.108153, 13.537012], [2.108109, 6.448017, 12.893611], [0.699628, 0.34347, 12.21099], [2.111871, 2.683055, 11.577799], [0.689636, 5.033738, 10.88105], [2.108424, 7.374514, 10.268805], [0.70978, 1.28975, 9.546413], [2.094922, 3.6034, 8.926841], [0.665496, 5.992265, 8.246253], [2.066468, 8.283682, 7.653734], [0.639651, 1.991053, 6.023391], [2.04815, 4.59367, 6.344146], [3.521544, 6.969858, 17.537363], [4.933182, 0.803595, 16.885847], [3.521544, 2.265406, 18.765916], [4.93359, 4.569546, 18.182031], [3.521544, -2.512018, 20.092874], [4.933051, -0.098506, 19.686643], [3.521544, 1.768303, 21.352655], [4.933955, 4.199318, 21.78742], [3.521544, 0.176294, 0.476456], [4.933507, 2.443338, 1.136083], [3.521544, 4.818907, 1.739608], [4.935034, 7.158064, 2.319779], [3.521544, 1.050675, 3.166068], [4.942177, 3.395333, 3.770871], [3.521544, 5.759095, 4.343644], [4.940774, -0.441046, 5.011582], [3.521544, 3.170906, 16.154079], [4.933221, 5.523203, 15.553712], [3.521544, -0.598232, 14.874015], [4.934441, 1.741295, 14.214676], [3.521544, 4.108858, 13.539871], [4.934979, 6.448017, 12.893611], [3.521544, 0.335945, 12.217316], [4.931217, 2.683055, 11.577799], [3.521544, 5.033451, 10.883795], [4.934664, 7.374514, 10.268805], [3.521544, 1.268916, 9.566005], [4.948166, 3.6034, 8.926841], [3.521544, 5.984437, 8.234456], [4.97662, 8.283682, 7.653734], [3.521544, 2.094846, 6.404335], [4.994938, 4.59367, 6.344146], [6.344782, 6.97047, 17.535987], [7.756972, 0.803553, 16.885363], [6.343439, 2.265011, 18.769353], [7.756972, 4.569107, 18.184686], [6.345056, -2.508633, 20.093518], [7.756972, -0.096345, 19.683129], [6.347899, 1.765378, 21.360534], [7.756972, 4.200772, 21.788014], [6.343883, 0.179198, 0.477809], [7.756972, 2.438897, 1.155736], [6.348106, 4.818532, 1.74827], [7.756972, 7.175716, 2.321585], [6.334988, 1.06807, 3.201324], [7.756972, 3.380349, 3.788742], [6.364514, 5.787871, 4.330244], [7.756972, -0.401425, 5.015738], [6.345422, 3.169078, 16.155024], [7.756972, 5.522679, 15.553691], [6.345238, -0.597813, 14.872452], [7.756972, 1.742003, 14.210931], [6.345753, 4.108153, 13.537012], [7.756972, 6.452572, 12.891416], [6.34346, 0.34347, 12.21099], [7.756972, 2.682735, 11.566547], [6.353452, 5.033738, 10.88105], [7.756972, 7.398281, 10.261798], [6.333308, 1.28975, 9.546413], [7.756972, 3.547911, 8.878486], [6.377592, 5.992265, 8.246253], [7.756972, 8.411413, 7.630328], [6.403437, 1.991053, 6.023391], [7.756972, 4.46593, 6.334005]]}}, {"cell": "Σ9(221) tilt boundary with one Tl", "site": "in place of one Al, 0.4 Å from site 5, with like sites only 2.82 Å apart, 14 neighbours at 2.90–3.36 Å and the next at 4.20", "energy_from_the_grain_eV": -0.773, "k_mesh": [6, 6, 2], "energy_eV": -62791.22049415011, "stress_GPa": [[0.0036, 0.0021, 0.034], [0.0021, -0.2263, 0.1488], [0.034, 0.1488, -0.5858]], "total_site_moment_bohr_magnetons": 0.0, "start_made_by": "relaxation in the learned potential PET-OMat", "start_angstrom": {"symbols": ["Al", "Al", "Al", "Al", "Al", "Al", "Al", "Al", "Al", "Al", "Al", "Al", "Al", "Al", "Al", "Al", "Al", "Al", "Al", "Al", "Al", "Al", "Al", "Al", "Al", "Al", "Al", "Al", "Al", "Al", "Al", "Al", "Al", "Al", "Al", "Al", "Al", "Al", "Al", "Al", "Al", "Al", "Al", "Al", "Al", "Al", "Tl", "Al", "Al", "Al", "Al", "Al", "Al", "Al", "Al", "Al", "Al", "Al", "Al", "Al", "Al", "Al", "Al", "Al", "Al", "Al", "Al", "Al", "Al", "Al", "Al", "Al", "Al", "Al", "Al", "Al", "Al", "Al", "Al", "Al", "Al", "Al", "Al", "Al", "Al", "Al", "Al", "Al", "Al", "Al", "Al", "Al", "Al", "Al", "Al", "Al"], "cell": [[8.470856, 0.0, 0.0], [0.0, 8.470856, 0.0], [0.0, -1.976533, 22.169873]], "positions": [[0.69076, 6.622956, 17.393971], [2.104455, 0.442115, 16.74578], [0.697449, 1.82618, 18.686232], [2.106768, 4.256995, 18.374936], [0.70626, -2.328584, 19.980739], [2.117344, 0.111224, 20.389099], [0.717679, 2.575828, 21.239238], [2.125354, 4.829464, 21.920513], [0.708991, 0.711397, 0.34916], [2.12559, 3.055541, 0.921868], [0.735067, 5.431618, 1.81564], [2.108558, 7.768823, 2.372282], [0.685312, 1.710386, 2.893053], [2.121479, 3.930671, 3.63186], [0.626854, 6.394612, 4.908048], [2.051841, 0.534132, 4.939573], [0.690486, 2.87233, 16.149819], [2.101844, 5.176485, 15.499651], [0.689653, -0.952195, 14.751576], [2.100264, 1.417905, 14.163497], [0.688749, 3.7608, 13.496623], [2.100996, 6.087025, 12.819624], [0.686996, -0.004876, 12.15081], [2.09856, 2.336501, 11.513204], [0.69039, 4.689477, 10.821626], [2.100891, 7.033331, 10.185935], [0.680263, 0.902728, 9.49769], [2.099457, 3.245654, 8.889074], [0.69915, 5.634887, 8.13858], [2.081725, 7.94383, 7.518049], [0.653642, 1.844836, 6.890059], [2.057656, 4.121391, 6.268325], [3.513755, 6.622413, 17.391434], [4.928079, 0.442266, 16.74576], [3.52153, 1.82557, 18.684209], [4.931176, 4.257324, 18.375219], [3.534449, -2.322374, 19.976709], [4.943563, 0.111792, 20.391424], [3.539942, 2.571719, 21.235427], [4.949369, 4.828116, 21.923163], [3.537995, 0.712436, 0.345447], [4.951913, 3.057134, 0.92296], [3.538095, 5.412165, 1.77482], [4.967644, 7.768557, 2.369015], [3.538538, 1.674764, 2.909499], [4.963298, 3.934994, 3.631959], [3.522679, 6.444581, 5.005813], [5.002014, 0.523516, 4.939273], [3.514485, 2.871884, 16.149667], [4.926499, 5.176273, 15.500666], [3.513756, -0.95187, 14.750769], [4.925356, 1.417578, 14.163334], [3.512904, 3.759803, 13.499413], [4.92549, 6.08627, 12.820141], [3.5116, -0.00235, 12.15337], [4.925901, 2.336618, 11.514026], [3.511552, 4.683735, 10.828535], [4.921993, 7.034337, 10.191124], [3.510972, 0.90707, 9.505133], [4.925991, 3.244537, 8.892798], [3.509028, 5.61727, 8.168266], [4.938054, 7.94557, 7.527426], [3.515912, 1.824634, 6.88042], [4.955487, 4.123211, 6.272502], [6.337161, 6.62345, 17.395596], [7.75231, 0.441921, 16.746981], [6.345423, 1.825556, 18.684611], [7.753989, 4.258114, 18.370436], [6.361185, -2.328052, 19.983552], [7.765574, 0.110429, 20.390011], [6.363295, 2.574994, 21.235367], [7.772866, 4.82391, 21.945484], [6.369032, 0.710537, 0.354974], [7.773584, 3.079712, 0.924286], [6.349437, 5.427305, 1.8083], [7.779987, 7.728869, 2.414076], [6.388606, 1.715869, 2.896735], [7.785736, 4.012038, 3.638552], [6.409458, 6.374921, 4.73895], [7.759251, 0.406271, 4.93279], [6.338466, 2.871968, 16.149287], [7.749376, 5.177761, 15.499184], [6.337922, -0.952194, 14.752239], [7.748721, 1.418215, 14.16391], [6.337599, 3.760217, 13.49696], [7.748723, 6.087571, 12.815681], [6.337957, -0.004488, 12.152488], [7.748708, 2.339449, 11.510322], [6.334911, 4.688826, 10.823937], [7.74881, 7.029565, 10.17164], [6.34475, 0.904182, 9.502945], [7.749916, 3.269479, 8.885878], [6.317342, 5.634447, 8.152335], [7.74371, 7.884379, 7.465999], [6.371019, 1.840753, 6.892542], [7.731071, 4.243076, 6.253012]]}, "relaxed_by_dft_angstrom": {"symbols": ["Al", "Al", "Al", "Al", "Al", "Al", "Al", "Al", "Al", "Al", "Al", "Al", "Al", "Al", "Al", "Al", "Al", "Al", "Al", "Al", "Al", "Al", "Al", "Al", "Al", "Al", "Al", "Al", "Al", "Al", "Al", "Al", "Al", "Al", "Al", "Al", "Al", "Al", "Al", "Al", "Al", "Al", "Al", "Al", "Al", "Al", "Tl", "Al", "Al", "Al", "Al", "Al", "Al", "Al", "Al", "Al", "Al", "Al", "Al", "Al", "Al", "Al", "Al", "Al", "Al", "Al", "Al", "Al", "Al", "Al", "Al", "Al", "Al", "Al", "Al", "Al", "Al", "Al", "Al", "Al", "Al", "Al", "Al", "Al", "Al", "Al", "Al", "Al", "Al", "Al", "Al", "Al", "Al", "Al", "Al", "Al"], "cell": [[8.470856, 0.0, 0.0], [0.0, 8.470856, 0.0], [0.0, -1.976533, 22.169873]], "positions": [[0.693478, 6.617935, 17.380422], [2.105192, 0.452887, 16.797173], [0.696466, 1.850221, 18.707859], [2.109651, 4.263644, 18.300033], [0.707092, -2.338639, 19.974596], [2.118242, 0.093805, 20.404759], [0.716157, 2.580928, 21.259783], [2.125513, 4.839274, 21.92443], [0.708626, 0.714526, 0.368596], [2.123738, 3.060017, 0.92664], [0.727202, 5.440477, 1.82306], [2.114677, 7.760868, 2.395947], [0.693088, 1.687449, 2.938592], [2.119424, 3.927816, 3.625536], [0.635913, 6.390745, 4.827726], [2.054464, 0.502655, 4.95209], [0.692104, 2.85365, 16.151351], [2.102913, 5.154566, 15.496453], [0.691882, -0.950266, 14.763242], [2.102166, 1.405172, 14.167633], [0.690127, 3.754156, 13.483272], [2.100476, 6.093284, 12.823264], [0.688595, -0.011155, 12.146886], [2.098306, 2.326873, 11.504428], [0.690091, 4.696289, 10.820499], [2.100364, 7.034239, 10.181638], [0.679082, 0.90568, 9.484916], [2.097027, 3.254304, 8.883689], [0.696919, 5.63979, 8.143407], [2.082436, 7.944373, 7.516802], [0.657638, 1.874667, 6.868323], [2.059005, 4.16005, 6.265938], [3.514378, 6.618128, 17.376733], [4.929093, 0.450269, 16.795763], [3.522032, 1.847443, 18.705167], [4.933135, 4.266956, 18.303764], [3.532805, -2.334914, 19.967025], [4.944411, 0.094287, 20.407266], [3.538199, 2.573594, 21.254028], [4.948827, 4.83743, 21.923779], [3.535782, 0.714864, 0.359923], [4.950637, 3.060864, 0.927608], [3.538625, 5.418162, 1.777769], [4.962643, 7.765343, 2.385931], [3.534998, 1.660262, 2.954316], [4.964036, 3.924221, 3.626069], [3.533232, 6.449948, 4.979356], [4.995524, 0.496897, 4.950056], [3.516041, 2.852734, 16.151683], [4.927405, 5.154652, 15.496759], [3.514374, -0.949187, 14.763296], [4.926405, 1.404533, 14.167001], [3.513424, 3.752746, 13.485678], [4.925778, 6.092467, 12.823967], [3.512064, -0.010345, 12.151856], [4.925817, 2.326758, 11.506094], [3.510996, 4.688431, 10.828903], [4.920415, 7.035582, 10.187118], [3.509824, 0.908193, 9.493988], [4.922675, 3.253297, 8.887919], [3.508857, 5.62044, 8.175503], [4.935275, 7.948784, 7.528665], [3.51355, 1.860355, 6.855634], [4.954481, 4.161519, 6.270625], [6.337286, 6.617017, 17.381783], [7.752337, 0.449814, 16.795966], [6.345007, 1.850611, 18.705965], [7.757123, 4.268217, 18.303319], [6.360246, -2.336923, 19.977521], [7.766719, 0.097353, 20.410564], [6.36189, 2.578931, 21.255931], [7.772353, 4.835921, 21.948467], [6.36585, 0.714355, 0.372938], [7.773074, 3.081566, 0.931384], [6.353598, 5.435621, 1.814592], [7.783076, 7.73567, 2.431598], [6.380905, 1.691044, 2.939817], [7.785728, 3.979964, 3.635496], [6.414006, 6.368222, 4.639092], [7.756374, 0.39706, 4.944085], [6.339525, 2.853257, 16.150384], [7.750946, 5.155258, 15.495931], [6.338769, -0.95153, 14.763403], [7.750129, 1.40512, 14.166102], [6.33759, 3.753533, 13.483968], [7.748646, 6.094382, 12.819902], [6.337903, -0.011591, 12.148674], [7.748292, 2.331537, 11.502824], [6.33396, 4.695956, 10.823636], [7.747671, 7.033487, 10.16896], [6.343744, 0.907694, 9.491411], [7.746755, 3.277001, 8.87903], [6.318696, 5.638966, 8.159092], [7.742334, 7.886494, 7.462517], [6.362286, 1.869598, 6.871447], [7.728782, 4.273461, 6.250889]]}}, {"cell": "Σ9(221) tilt boundary with one Tl", "site": "in place of one Al, 0.2 Å from site 3, with like sites only 2.82 Å apart, 8 neighbours at 2.67–3.04 Å and the next at 3.38", "energy_from_the_grain_eV": -0.656, "k_mesh": [6, 6, 2], "energy_eV": -62791.08615127678, "stress_GPa": [[0.1265, -0.0, -0.0], [-0.0, -0.1453, -0.1426], [-0.0, -0.1426, -0.897]], "total_site_moment_bohr_magnetons": 0.0, "start_made_by": "relaxation in the learned potential PET-OMat", "start_angstrom": {"symbols": ["Al", "Al", "Al", "Al", "Al", "Al", "Al", "Al", "Al", "Al", "Al", "Al", "Al", "Al", "Al", "Al", "Al", "Al", "Al", "Al", "Al", "Al", "Al", "Al", "Al", "Al", "Al", "Al", "Al", "Al", "Al", "Tl", "Al", "Al", "Al", "Al", "Al", "Al", "Al", "Al", "Al", "Al", "Al", "Al", "Al", "Al", "Al", "Al", "Al", "Al", "Al", "Al", "Al", "Al", "Al", "Al", "Al", "Al", "Al", "Al", "Al", "Al", "Al", "Al", "Al", "Al", "Al", "Al", "Al", "Al", "Al", "Al", "Al", "Al", "Al", "Al", "Al", "Al", "Al", "Al", "Al", "Al", "Al", "Al", "Al", "Al", "Al", "Al", "Al", "Al", "Al", "Al", "Al", "Al", "Al", "Al"], "cell": [[8.470856, 0.0, 0.0], [0.0, 8.470856, 0.0], [0.0, -1.976533, 22.169873]], "positions": [[0.697525, 6.215791, 17.359856], [2.109734, 0.158319, 16.894453], [0.694638, 1.900926, 18.620957], [2.109734, 4.333818, 18.995414], [0.695454, -1.75054, 19.939591], [2.109734, 0.531522, 20.519469], [0.693665, 2.964336, 21.143784], [2.109734, 5.272777, 21.805514], [0.692611, 1.119347, 0.42196], [2.109734, 3.476047, 0.910152], [0.663292, 5.867717, 1.603437], [2.109734, 8.126072, 2.328338], [0.692989, 2.132544, 3.012709], [2.109734, 4.522903, 3.40308], [0.682125, 6.701745, 4.57422], [2.109734, 0.58991, 4.879095], [0.69795, 2.574181, 16.066893], [2.109734, 4.860337, 15.44662], [0.697269, -1.219899, 14.796674], [2.109734, 1.104325, 14.172809], [0.696041, 3.465343, 13.437956], [2.109734, 5.828183, 12.823062], [0.694604, -0.288126, 12.164212], [2.109734, 2.039206, 11.511721], [0.696839, 4.434489, 10.839955], [2.109734, 6.790894, 10.170762], [0.700897, 0.611153, 9.489542], [2.109734, 2.989082, 8.934921], [0.669353, 5.412801, 8.226701], [2.109734, 7.607815, 7.307671], [0.675176, 1.591584, 6.962611], [2.109734, 4.065392, 6.046267], [3.521942, 6.215791, 17.359856], [4.933672, 0.158476, 16.891294], [3.524829, 1.900926, 18.620957], [4.93646, 4.333679, 18.99499], [3.524013, -1.75054, 19.939591], [4.932674, 0.546423, 20.551641], [3.525803, 2.964336, 21.143784], [4.943465, 5.277143, 21.793014], [3.526856, 1.119347, 0.42196], [4.935599, 3.491951, 0.977506], [3.556176, 5.867717, 1.603437], [4.946466, 8.128995, 2.335584], [3.526478, 2.132544, 3.012709], [4.93943, 4.493589, 3.626657], [3.537342, 6.701745, 4.57422], [4.950607, 0.536771, 4.877221], [3.521517, 2.574181, 16.066893], [4.933557, 4.860138, 15.444198], [3.522199, -1.219899, 14.796674], [4.934242, 1.1089, 14.167724], [3.523426, 3.465343, 13.437956], [4.935718, 5.827519, 12.821389], [3.524863, -0.288126, 12.164212], [4.933626, 2.044169, 11.487261], [3.522629, 4.434489, 10.839955], [4.947035, 6.795391, 10.165698], [3.51857, 0.611153, 9.489542], [4.926548, 3.026545, 8.893252], [3.550115, 5.412801, 8.226701], [4.916451, 7.662354, 7.358816], [3.544292, 1.591584, 6.962611], [4.993803, 3.988849, 6.250067], [6.345162, 6.214599, 17.354755], [7.756651, 0.158476, 16.891294], [6.345162, 1.896076, 18.624475], [7.753864, 4.333679, 18.99499], [6.345162, -1.736033, 19.926171], [7.757649, 0.546423, 20.551641], [6.345162, 2.962867, 21.159751], [7.746858, 5.277143, 21.793014], [6.345162, 1.129403, 0.416481], [7.754724, 3.491951, 0.977506], [6.345162, 5.841686, 1.66262], [7.743857, 8.128995, 2.335584], [6.345162, 2.123993, 3.036813], [7.750894, 4.493589, 3.626657], [6.345162, 6.437463, 5.190745], [7.739716, 0.536771, 4.877221], [6.345162, 2.574687, 16.068184], [7.756766, 4.860138, 15.444198], [6.345162, -1.216841, 14.795085], [7.756082, 1.1089, 14.167724], [6.345162, 3.466509, 13.431297], [7.754605, 5.827519, 12.821389], [6.345162, -0.27945, 12.159248], [7.756698, 2.044169, 11.487261], [6.345162, 4.435295, 10.818507], [7.743289, 6.795391, 10.165698], [6.345162, 0.632655, 9.450821], [7.763776, 3.026545, 8.893252], [6.345162, 5.425918, 8.147408], [7.773872, 7.662354, 7.358816], [6.345162, 1.668096, 6.9188], [7.696521, 3.988849, 6.250067]]}, "relaxed_by_dft_angstrom": {"symbols": ["Al", "Al", "Al", "Al", "Al", "Al", "Al", "Al", "Al", "Al", "Al", "Al", "Al", "Al", "Al", "Al", "Al", "Al", "Al", "Al", "Al", "Al", "Al", "Al", "Al", "Al", "Al", "Al", "Al", "Al", "Al", "Tl", "Al", "Al", "Al", "Al", "Al", "Al", "Al", "Al", "Al", "Al", "Al", "Al", "Al", "Al", "Al", "Al", "Al", "Al", "Al", "Al", "Al", "Al", "Al", "Al", "Al", "Al", "Al", "Al", "Al", "Al", "Al", "Al", "Al", "Al", "Al", "Al", "Al", "Al", "Al", "Al", "Al", "Al", "Al", "Al", "Al", "Al", "Al", "Al", "Al", "Al", "Al", "Al", "Al", "Al", "Al", "Al", "Al", "Al", "Al", "Al", "Al", "Al", "Al", "Al"], "cell": [[8.470856, 0.0, 0.0], [0.0, 8.470856, 0.0], [0.0, -1.976533, 22.169873]], "positions": [[0.696174, 6.21685, 17.359783], [2.109734, 0.161755, 16.902753], [0.696015, 1.910582, 18.620834], [2.109734, 4.339633, 18.997828], [0.695864, -1.750322, 19.941831], [2.109734, 0.534945, 20.529332], [0.69548, 2.961283, 21.151495], [2.109734, 5.26742, 21.807235], [0.695168, 1.11776, 0.42598], [2.109734, 3.479343, 0.929104], [0.673045, 5.861378, 1.630484], [2.109734, 8.123995, 2.343393], [0.690413, 2.110287, 3.036457], [2.109734, 4.487372, 3.450417], [0.677393, 6.70009, 4.532321], [2.109734, 0.575608, 4.889273], [0.696797, 2.580667, 16.06607], [2.109734, 4.863474, 15.444992], [0.697131, -1.213718, 14.7978], [2.109734, 1.10955, 14.171395], [0.695806, 3.470621, 13.431103], [2.109734, 5.831593, 12.82157], [0.695825, -0.290265, 12.155013], [2.109734, 2.040941, 11.502298], [0.696755, 4.443273, 10.828262], [2.109734, 6.787823, 10.162187], [0.702867, 0.61971, 9.475987], [2.109734, 3.003829, 8.934462], [0.668807, 5.417532, 8.206031], [2.109734, 7.625404, 7.320925], [0.678411, 1.608913, 6.946463], [2.109734, 4.058569, 6.088532], [3.523294, 6.21685, 17.359783], [4.933288, 0.164308, 16.895502], [3.523453, 1.910582, 18.620834], [4.936112, 4.33843, 18.997667], [3.523603, -1.750322, 19.941831], [4.932088, 0.545935, 20.549013], [3.523987, 2.961283, 21.151495], [4.938865, 5.270579, 21.799403], [3.524299, 1.11776, 0.42598], [4.933764, 3.486051, 0.974263], [3.546423, 5.861378, 1.630484], [4.94237, 8.125367, 2.347936], [3.529054, 2.110287, 3.036457], [4.946284, 4.46865, 3.610884], [3.542075, 6.70009, 4.532321], [4.950708, 0.527908, 4.891419], [3.522671, 2.580667, 16.06607], [4.934379, 4.862744, 15.441449], [3.522337, -1.213718, 14.7978], [4.934204, 1.113091, 14.163946], [3.523661, 3.470621, 13.431103], [4.934205, 5.833582, 12.819404], [3.523642, -0.290265, 12.155013], [4.932767, 2.046577, 11.479485], [3.522712, 4.443273, 10.828262], [4.942746, 6.793381, 10.15656], [3.516601, 0.61971, 9.475987], [4.930162, 3.034584, 8.888214], [3.550661, 5.417532, 8.206031], [4.912081, 7.671199, 7.371846], [3.541057, 1.608913, 6.946463], [4.991831, 3.976625, 6.237633], [6.345162, 6.217444, 17.355713], [7.757035, 0.164308, 16.895502], [6.345162, 1.905802, 18.625051], [7.754211, 4.33843, 18.997667], [6.345162, -1.739579, 19.93408], [7.758236, 0.545935, 20.549013], [6.345162, 2.960272, 21.169056], [7.751458, 5.270579, 21.799403], [6.345162, 1.126643, 0.418613], [7.756559, 3.486051, 0.974263], [6.345162, 5.847901, 1.670565], [7.747954, 8.125367, 2.347936], [6.345162, 2.089423, 3.055914], [7.74404, 4.46865, 3.610884], [6.345162, 6.421696, 5.198478], [7.739616, 0.527908, 4.891419], [6.345162, 2.577954, 16.064697], [7.755944, 4.862744, 15.441449], [6.345162, -1.21062, 14.796264], [7.75612, 1.113091, 14.163946], [6.345162, 3.471845, 13.422616], [7.756118, 5.833582, 12.819404], [6.345162, -0.281905, 12.148376], [7.757557, 2.046577, 11.479485], [6.345162, 4.445503, 10.808028], [7.747578, 6.793381, 10.15656], [6.345162, 0.637087, 9.444109], [7.760161, 3.034584, 8.888214], [6.345162, 5.423907, 8.12549], [7.778243, 7.671199, 7.371846], [6.345162, 1.670163, 6.911425], [7.698493, 3.976625, 6.237633]]}}, {"cell": "clean Σ5(100) twist boundary", "dft_version": "0.2.0", "k_mesh": [6, 6, 3], "energy_eV": -54036.166328164334, "stress_GPa": [[-0.0822, -0.0, -0.0], [-0.0, -0.0822, -0.0], [-0.0, -0.0, 0.0607]], "total_site_moment_bohr_magnetons": 0.0, "start_made_by": "relaxation in the learned potential PET-OMat", "start_angstrom": {"symbols": ["Al", "Al", "Al", "Al", "Al", "Al", "Al", "Al", "Al", "Al", "Al", "Al", "Al", "Al", "Al", "Al", "Al", "Al", "Al", "Al", "Al", "Al", "Al", "Al", "Al", "Al", "Al", "Al", "Al", "Al", "Al", "Al", "Al", "Al", "Al", "Al", "Al", "Al", "Al", "Al", "Al", "Al", "Al", "Al", "Al", "Al", "Al", "Al", "Al", "Al", "Al", "Al", "Al", "Al", "Al", "Al", "Al", "Al", "Al", "Al", "Al", "Al", "Al", "Al", "Al", "Al", "Al", "Al", "Al", "Al", "Al", "Al", "Al", "Al", "Al", "Al", "Al", "Al", "Al", "Al", "Al", "Al", "Al", "Al", "Al", "Al", "Al", "Al", "Al", "Al", "Al", "Al", "Al", "Al", "Al", "Al", "Al", "Al", "Al", "Al"], "cell": [[8.470856, -2.823619, 0.0], [2.823619, 8.470856, 0.0], [0.0, 0.0, 20.58118]], "positions": [[8.517348, 2.844556, 16.66995], [2.781932, 2.82742, 16.66995], [2.834589, 5.615518, 16.66995], [8.473259, -2.81125, 16.311256], [8.464691, 0.056458, 16.66995], [9.920621, 4.264508, 18.564726], [4.254542, 4.212245, 18.564726], [7.044739, 1.459731, 18.564726], [1.37866, 1.407468, 18.564726], [9.885069, 1.424179, 18.669781], [8.473259, -2.81125, 0.010575], [8.441166, 0.01329, 0.010575], [8.47418, 2.868081, 0.010575], [2.8251, 2.803895, 0.010575], [2.858114, 5.658686, 0.010575], [1.37866, 1.407468, 2.037605], [9.885069, 1.424179, 1.93255], [9.920621, 4.264508, 2.037605], [4.254542, 4.212245, 2.037605], [7.044739, 1.459731, 2.037605], [2.781932, 2.82742, 3.932381], [2.834589, 5.615518, 3.932381], [5.64964, 2.835988, 4.291075], [8.464691, 0.056458, 3.932381], [8.517348, 2.844556, 3.932381], [3.141691, 6.536823, 14.222971], [8.15759, -0.864847, 14.222971], [7.596043, 3.151658, 14.222971], [9.885069, 1.424179, 14.581665], [3.703238, 2.520319, 14.222971], [7.943236, 1.160232, 12.328196], [1.678159, 2.305965, 12.328196], [9.621122, 3.366012, 12.328196], [3.356045, 4.511744, 12.328196], [5.64964, 2.835988, 12.22314], [9.885069, 1.424179, 10.301166], [3.654588, 2.527399, 10.301166], [3.13461, 6.488174, 10.301166], [8.16467, -0.816198, 10.301166], [7.644692, 3.144577, 10.301166], [3.356045, 4.511744, 8.274135], [8.473259, -2.81125, 8.379191], [7.943236, 1.160232, 8.274135], [1.678159, 2.305965, 8.274135], [9.621122, 3.366012, 8.274135], [8.15759, -0.864847, 6.37936], [7.596043, 3.151658, 6.37936], [9.885069, 1.424179, 6.020666], [3.703238, 2.520319, 6.37936], [3.141691, 6.536823, 6.37936], [2.870111, 0.020937, 16.66995], [8.42917, 5.651039, 16.66995], [5.658208, -0.03172, 16.66995], [5.64964, 2.835988, 16.311256], [5.641073, 5.703696, 16.66995], [4.273384, 1.44089, 18.564726], [7.078161, -1.434993, 18.564726], [4.22112, 7.106969, 18.564726], [7.025897, 4.231086, 18.564726], [4.237831, -1.39944, 18.669781], [5.64964, 2.835988, 0.010575], [5.617548, 5.660528, 0.010575], [2.826943, 0.044462, 0.010575], [8.472338, 5.627514, 0.010575], [5.681733, 0.011448, 0.010575], [7.025897, 4.231086, 2.037605], [4.237831, -1.39944, 1.93255], [4.273384, 1.44089, 2.037605], [7.078161, -1.434993, 2.037605], [4.22112, 7.106969, 2.037605], [8.42917, 5.651039, 3.932381], [5.658208, -0.03172, 3.932381], [0.002403, 0.012369, 4.291075], [5.641073, 5.703696, 3.932381], [2.870111, 0.020937, 3.932381], [5.96531, 0.889586, 14.222971], [5.333971, 4.782391, 14.222971], [1.948805, 0.328039, 14.222971], [4.237831, -1.39944, 14.581665], [9.350475, 5.343937, 14.222971], [5.119617, 6.80747, 12.328196], [7.325396, 5.129583, 12.328196], [3.973885, 0.542393, 12.328196], [6.179664, -1.135494, 12.328196], [0.002403, 0.012369, 12.22314], [4.237831, -1.39944, 10.301166], [9.301826, 5.351018, 10.301166], [5.958229, 0.840936, 10.301166], [5.341052, 4.83104, 10.301166], [1.997455, 0.320958, 10.301166], [6.179664, -1.135494, 8.274135], [5.64964, 2.835988, 8.379191], [5.119617, 6.80747, 8.274135], [7.325396, 5.129583, 8.274135], [3.973885, 0.542393, 8.274135], [5.333971, 4.782391, 6.37936], [1.948805, 0.328039, 6.37936], [4.237831, -1.39944, 6.020666], [9.350475, 5.343937, 6.37936], [5.96531, 0.889586, 6.37936]]}, "relaxed_by_dft_angstrom": {"symbols": ["Al", "Al", "Al", "Al", "Al", "Al", "Al", "Al", "Al", "Al", "Al", "Al", "Al", "Al", "Al", "Al", "Al", "Al", "Al", "Al", "Al", "Al", "Al", "Al", "Al", "Al", "Al", "Al", "Al", "Al", "Al", "Al", "Al", "Al", "Al", "Al", "Al", "Al", "Al", "Al", "Al", "Al", "Al", "Al", "Al", "Al", "Al", "Al", "Al", "Al", "Al", "Al", "Al", "Al", "Al", "Al", "Al", "Al", "Al", "Al", "Al", "Al", "Al", "Al", "Al", "Al", "Al", "Al", "Al", "Al", "Al", "Al", "Al", "Al", "Al", "Al", "Al", "Al", "Al", "Al", "Al", "Al", "Al", "Al", "Al", "Al", "Al", "Al", "Al", "Al", "Al", "Al", "Al", "Al", "Al", "Al", "Al", "Al", "Al", "Al"], "cell": [[8.470856, -2.823619, 0.0], [2.823619, 8.470856, 0.0], [0.0, 0.0, 20.58118]], "positions": [[8.516892, 2.835387, 16.662314], [2.782389, 2.836589, 16.662314], [2.825421, 5.615974, 16.662314], [8.473259, -2.811249, 16.359196], [8.47386, 0.056002, 16.662314], [9.909725, 4.260943, 18.573908], [4.250977, 4.223141, 18.573908], [7.048304, 1.448835, 18.573908], [1.389556, 1.411033, 18.573908], [9.885068, 1.424179, 18.658242], [8.473259, -2.811249, 0.010576], [8.453695, 0.012795, 0.010576], [8.473685, 2.855552, 0.010576], [2.825596, 2.816424, 0.010576], [2.845586, 5.659181, 0.010576], [1.389556, 1.411033, 2.028423], [9.885068, 1.424179, 1.944089], [9.909725, 4.260943, 2.028423], [4.250977, 4.223141, 2.028423], [7.048304, 1.448835, 2.028423], [2.782389, 2.836589, 3.940017], [2.825421, 5.615974, 3.940017], [5.64964, 2.835988, 4.243135], [8.47386, 0.056002, 3.940017], [8.516892, 2.835387, 3.940017], [3.134082, 6.541959, 14.230607], [8.165199, -0.869983, 14.230607], [7.590907, 3.144048, 14.230607], [9.885068, 1.424179, 14.533725], [3.708374, 2.527928, 14.230607], [7.933846, 1.153654, 12.319013], [1.684737, 2.296575, 12.319013], [9.614544, 3.375401, 12.319013], [3.365435, 4.518322, 12.319013], [5.64964, 2.835988, 12.234679], [9.885068, 1.424179, 10.301166], [3.66171, 2.53772, 10.301166], [3.12429, 6.495295, 10.301166], [8.174991, -0.823319, 10.301166], [7.637571, 3.134256, 10.301166], [3.365435, 4.518322, 8.283318], [8.473259, -2.811249, 8.367652], [7.933846, 1.153654, 8.283318], [1.684737, 2.296575, 8.283318], [9.614544, 3.375401, 8.283318], [8.165199, -0.869983, 6.371724], [7.590907, 3.144048, 6.371724], [9.885068, 1.424179, 6.068606], [3.708374, 2.527928, 6.371724], [3.134082, 6.541959, 6.371724], [2.869654, 0.011768, 16.662314], [8.429627, 5.660208, 16.662314], [5.649039, -0.031263, 16.662314], [5.64964, 2.835988, 16.359196], [5.650242, 5.703239, 16.662314], [4.262487, 1.437325, 18.573908], [7.074596, -1.424096, 18.573908], [4.224685, 7.096072, 18.573908], [7.036793, 4.234651, 18.573908], [4.237831, -1.39944, 18.658242], [5.64964, 2.835988, 0.010576], [5.630077, 5.660033, 0.010576], [2.826447, 0.031933, 0.010576], [8.472833, 5.640043, 0.010576], [5.669204, 0.011943, 0.010576], [7.036793, 4.234651, 2.028423], [4.237831, -1.39944, 1.944089], [4.262487, 1.437325, 2.028423], [7.074596, -1.424096, 2.028423], [4.224685, 7.096072, 2.028423], [8.429627, 5.660208, 3.940017], [5.649039, -0.031263, 3.940017], [0.002403, 0.01237, 4.243135], [5.650242, 5.703239, 3.940017], [2.869654, 0.011768, 3.940017], [5.957701, 0.894722, 14.230607], [5.34158, 4.777254, 14.230607], [1.943669, 0.32043, 14.230607], [4.237831, -1.39944, 14.533725], [9.355611, 5.351546, 14.230607], [5.110227, 6.800892, 12.319013], [7.331974, 5.120194, 12.319013], [3.967307, 0.551783, 12.319013], [6.189053, -1.128916, 12.319013], [0.002403, 0.01237, 12.234679], [4.237831, -1.39944, 10.301166], [9.308947, 5.361338, 10.301166], [5.947909, 0.848057, 10.301166], [5.351372, 4.823919, 10.301166], [1.990334, 0.310638, 10.301166], [6.189053, -1.128916, 8.283318], [5.64964, 2.835988, 8.367652], [5.110227, 6.800892, 8.283318], [7.331974, 5.120194, 8.283318], [3.967307, 0.551783, 8.283318], [5.34158, 4.777254, 6.371724], [1.943669, 0.32043, 6.371724], [4.237831, -1.39944, 6.068606], [9.355611, 5.351546, 6.371724], [5.957701, 0.894722, 6.371724]]}}, {"cell": "Σ5(100) twist boundary with one Tl", "site": "in place of one Al, 0.1 Å from site 2, 12 neighbours at 2.95–3.07 Å and the next at 3.96", "energy_from_the_grain_eV": -0.653, "k_mesh": [6, 6, 3], "energy_eV": -64953.30568474439, "stress_GPa": [[-0.6993, -0.0, 0.0], [-0.0, -0.6993, 0.0], [0.0, 0.0, -0.5669]], "total_site_moment_bohr_magnetons": 0.0, "start_made_by": "relaxation in the learned potential PET-OMat", "start_angstrom": {"symbols": ["Al", "Al", "Al", "Al", "Al", "Al", "Al", "Al", "Al", "Al", "Al", "Al", "Al", "Al", "Al", "Al", "Al", "Al", "Al", "Al", "Al", "Al", "Al", "Al", "Al", "Al", "Al", "Al", "Al", "Al", "Al", "Al", "Al", "Al", "Al", "Al", "Al", "Al", "Al", "Al", "Al", "Al", "Al", "Al", "Al", "Al", "Al", "Al", "Al", "Al", "Al", "Al", "Al", "Al", "Al", "Al", "Al", "Al", "Al", "Al", "Al", "Al", "Al", "Al", "Al", "Al", "Al", "Al", "Al", "Al", "Al", "Al", "Tl", "Al", "Al", "Al", "Al", "Al", "Al", "Al", "Al", "Al", "Al", "Al", "Al", "Al", "Al", "Al", "Al", "Al", "Al", "Al", "Al", "Al", "Al", "Al", "Al", "Al", "Al", "Al"], "cell": [[8.470856, -2.823619, 0.0], [2.823619, 8.470856, 0.0], [0.0, 0.0, 20.58118]], "positions": [[8.522484, 2.839567, 16.655758], [2.778232, 2.839346, 16.655758], [2.828165, 5.616196, 16.656394], [8.473976, -2.807781, 16.360429], [8.472551, 0.062716, 16.656394], [9.914003, 4.263458, 18.562043], [4.255717, 4.225867, 18.555107], [7.044999, 1.453046, 18.555107], [1.386712, 1.415455, 18.562043], [9.885785, 1.427647, 18.641802], [8.473976, -2.807781, -0.00273], [8.44976, 0.02467, -0.018526], [8.465837, 2.853242, -0.019503], [2.834877, 2.82567, -0.019503], [2.850955, 5.654244, -0.018526], [1.420673, 1.44395, 1.967059], [9.885785, 1.427647, 1.919784], [9.880042, 4.234963, 1.967059], [4.244922, 4.206724, 2.013813], [7.055794, 1.472189, 2.013813], [2.780119, 2.793919, 3.942553], [2.817898, 5.520766, 3.950508], [5.650357, 2.839457, 4.245785], [8.482818, 0.158147, 3.950508], [8.520597, 2.884995, 3.942553], [3.136223, 6.548114, 14.236359], [8.164493, -0.8692, 14.236359], [7.590564, 3.149357, 14.236651], [9.885785, 1.427647, 14.530073], [3.710151, 2.529556, 14.236651], [7.937196, 1.155332, 12.335845], [1.685128, 2.297926, 12.332529], [9.615586, 3.380987, 12.332529], [3.363519, 4.523581, 12.335845], [5.650357, 2.839457, 12.253061], [9.885785, 1.427647, 10.32973], [3.66485, 2.53444, 10.335602], [3.121695, 6.503945, 10.314841], [8.17902, -0.825032, 10.314841], [7.635865, 3.144474, 10.335602], [3.376277, 4.501076, 8.333188], [8.473976, -2.807781, 8.35664], [7.924438, 1.177838, 8.333188], [1.694026, 2.30686, 8.318884], [9.606689, 3.372054, 8.318884], [8.170629, -0.786539, 6.445234], [7.585222, 3.134857, 6.388818], [9.885785, 1.427647, 6.096565], [3.715493, 2.544057, 6.388818], [3.130086, 6.465452, 6.445234], [2.873617, 0.017263, 16.656394], [8.427098, 5.66165, 16.656394], [5.650467, -0.032668, 16.655758], [5.650357, 2.839457, 16.358528], [5.650248, 5.711582, 16.655758], [4.263947, 1.444816, 18.555107], [7.074359, -1.424189, 18.562043], [4.226355, 7.103102, 18.562043], [7.036767, 4.234097, 18.555107], [4.238548, -1.395971, 18.641802], [5.650357, 2.839457, -0.007977], [5.636572, 5.654938, -0.019503], [2.83557, 0.040054, -0.018526], [8.465145, 5.63886, -0.018526], [5.664143, 0.023976, -0.019503], [7.017624, 4.244892, 2.013813], [4.238548, -1.395971, 1.919784], [4.28309, 1.434022, 2.013813], [7.045865, -1.390228, 1.967059], [4.25485, 7.069142, 1.967059], [8.331668, 5.671917, 3.950508], [5.695894, -0.030782, 3.942553], [0.00312, 0.015838, 4.273397], [5.60482, 5.709695, 3.942553], [2.969047, 0.006997, 3.950508], [5.960258, 0.89925, 14.236651], [5.340457, 4.779663, 14.236651], [1.9417, 0.325322, 14.236359], [4.238548, -1.395971, 14.530073], [9.359013, 5.353591, 14.236359], [5.108826, 6.804686, 12.332529], [7.334482, 5.126295, 12.335845], [3.966233, 0.552619, 12.335845], [6.191888, -1.125772, 12.332529], [0.00312, 0.015838, 12.245746], [4.238548, -1.395971, 10.32973], [9.314845, 5.368118, 10.314841], [5.955375, 0.853948, 10.335602], [5.345339, 4.824965, 10.335602], [1.98587, 0.310795, 10.314841], [6.182955, -1.116875, 8.318884], [5.650357, 2.839457, 8.393439], [5.117759, 6.795788, 8.318884], [7.311977, 5.113537, 8.333188], [3.988738, 0.565378, 8.333188], [5.354957, 4.774321, 6.388818], [2.024362, 0.319186, 6.445234], [4.238548, -1.395971, 6.096565], [9.276352, 5.359728, 6.445234], [5.945757, 0.904592, 6.388818]]}, "relaxed_by_dft_angstrom": {"symbols": ["Al", "Al", "Al", "Al", "Al", "Al", "Al", "Al", "Al", "Al", "Al", "Al", "Al", "Al", "Al", "Al", "Al", "Al", "Al", "Al", "Al", "Al", "Al", "Al", "Al", "Al", "Al", "Al", "Al", "Al", "Al", "Al", "Al", "Al", "Al", "Al", "Al", "Al", "Al", "Al", "Al", "Al", "Al", "Al", "Al", "Al", "Al", "Al", "Al", "Al", "Al", "Al", "Al", "Al", "Al", "Al", "Al", "Al", "Al", "Al", "Al", "Al", "Al", "Al", "Al", "Al", "Al", "Al", "Al", "Al", "Al", "Al", "Tl", "Al", "Al", "Al", "Al", "Al", "Al", "Al", "Al", "Al", "Al", "Al", "Al", "Al", "Al", "Al", "Al", "Al", "Al", "Al", "Al", "Al", "Al", "Al", "Al", "Al", "Al", "Al"], "cell": [[8.470856, -2.823619, 0.0], [2.823619, 8.470856, 0.0], [0.0, 0.0, 20.58118]], "positions": [[8.522869, 2.842124, 16.656697], [2.777846, 2.83679, 16.656697], [2.827216, 5.618133, 16.659885], [8.473976, -2.807781, 16.360703], [8.473499, 0.060781, 16.659885], [9.912951, 4.266472, 18.567317], [4.254067, 4.225032, 18.556844], [7.046648, 1.453881, 18.556844], [1.387764, 1.412441, 18.567317], [9.885785, 1.427647, 18.645376], [8.473976, -2.807781, 0.008728], [8.453134, 0.024769, -0.010571], [8.468926, 2.860051, -0.012561], [2.831789, 2.818862, -0.012561], [2.847581, 5.654144, -0.010571], [1.418332, 1.441039, 1.977158], [9.885785, 1.427647, 1.923717], [9.882383, 4.237875, 1.977158], [4.246936, 4.20938, 2.011186], [7.053779, 1.469534, 2.011186], [2.785301, 2.803521, 3.934773], [2.822915, 5.53107, 3.948941], [5.650357, 2.839457, 4.2496], [8.4778, 0.147844, 3.948941], [8.515414, 2.875393, 3.934773], [3.13872, 6.548335, 14.237125], [8.161995, -0.869421, 14.237125], [7.591509, 3.149895, 14.23461], [9.885785, 1.427647, 14.537751], [3.709206, 2.529018, 14.23461], [7.937466, 1.15539, 12.334728], [1.68371, 2.300088, 12.33231], [9.617005, 3.378825, 12.33231], [3.363248, 4.523524, 12.334728], [5.650357, 2.839457, 12.250205], [9.885785, 1.427647, 10.325196], [3.663704, 2.53695, 10.328224], [3.124872, 6.501348, 10.314594], [8.175843, -0.822435, 10.314594], [7.63701, 3.141964, 10.328224], [3.373562, 4.504866, 8.323258], [8.473976, -2.807781, 8.362614], [7.927153, 1.174047, 8.323258], [1.690671, 2.309142, 8.313357], [9.610043, 3.369772, 8.313357], [8.166865, -0.791646, 6.440754], [7.590371, 3.135439, 6.386166], [9.885785, 1.427647, 6.083992], [3.710343, 2.543475, 6.386166], [3.13385, 6.470559, 6.440754], [2.871681, 0.016315, 16.659885], [8.429033, 5.662598, 16.659885], [5.653024, -0.033055, 16.656697], [5.650357, 2.839457, 16.35169], [5.647691, 5.711968, 16.656697], [4.264782, 1.443166, 18.556844], [7.077373, -1.423137, 18.567317], [4.223342, 7.10205, 18.567317], [7.035933, 4.235747, 18.556844], [4.238548, -1.395971, 18.645376], [5.650357, 2.839457, -0.007696], [5.629763, 5.658025, -0.012561], [2.83567, 0.03668, -0.010571], [8.465045, 5.642233, -0.010571], [5.670952, 0.020888, -0.012561], [7.02028, 4.242878, 2.011186], [4.238548, -1.395971, 1.923717], [4.280435, 1.436036, 2.011186], [7.048775, -1.392569, 1.977158], [4.25194, 7.071482, 1.977158], [8.34197, 5.666899, 3.948941], [5.686293, -0.0256, 3.934773], [0.00312, 0.015838, 4.304041], [5.614422, 5.704513, 3.934773], [2.958744, 0.012014, 3.948941], [5.960796, 0.898305, 14.23461], [5.339919, 4.780608, 14.23461], [1.941479, 0.327819, 14.237125], [4.238548, -1.395971, 14.537751], [9.359236, 5.351094, 14.237125], [5.110989, 6.806104, 12.33231], [7.334425, 5.126566, 12.334728], [3.96629, 0.552348, 12.334728], [6.189726, -1.127191, 12.33231], [0.00312, 0.015838, 12.245183], [4.238548, -1.395971, 10.325196], [9.312249, 5.364942, 10.314594], [5.952864, 0.852804, 10.328224], [5.34785, 4.82611, 10.328224], [1.988466, 0.313971, 10.314594], [6.180673, -1.120229, 8.313357], [5.650357, 2.839457, 8.388533], [5.120042, 6.799143, 8.313357], [7.315767, 5.116252, 8.323258], [3.984948, 0.562661, 8.323258], [5.354375, 4.779471, 6.386166], [2.019255, 0.322949, 6.440754], [4.238548, -1.395971, 6.083992], [9.28146, 5.355964, 6.440754], [5.946339, 0.899443, 6.386166]]}}, {"cell": "Σ5(100) twist boundary with one Tl", "site": "in place of one Al, 0.2 Å from site 1, with like sites only 2.62 Å apart, 10 neighbours at 2.68–3.02 Å and the next at 3.44", "energy_from_the_grain_eV": -0.578, "k_mesh": [6, 6, 3], "energy_eV": -64953.23262965527, "stress_GPa": [[-0.7339, 0.0056, 0.0744], [0.0056, -0.6171, -0.1047], [0.0744, -0.1047, -0.5396]], "total_site_moment_bohr_magnetons": 0.0, "start_made_by": "relaxation in the learned potential PET-OMat", "start_angstrom": {"symbols": ["Al", "Al", "Al", "Al", "Al", "Al", "Al", "Al", "Al", "Al", "Al", "Al", "Al", "Al", "Al", "Al", "Al", "Al", "Al", "Al", "Al", "Al", "Al", "Al", "Al", "Al", "Al", "Al", "Al", "Al", "Al", "Al", "Al", "Al", "Al", "Al", "Al", "Al", "Al", "Al", "Al", "Al", "Al", "Al", "Al", "Al", "Tl", "Al", "Al", "Al", "Al", "Al", "Al", "Al", "Al", "Al", "Al", "Al", "Al", "Al", "Al", "Al", "Al", "Al", "Al", "Al", "Al", "Al", "Al", "Al", "Al", "Al", "Al", "Al", "Al", "Al", "Al", "Al", "Al", "Al", "Al", "Al", "Al", "Al", "Al", "Al", "Al", "Al", "Al", "Al", "Al", "Al", "Al", "Al", "Al", "Al", "Al", "Al", "Al", "Al"], "cell": [[8.470856, -2.823619, 0.0], [2.823619, 8.470856, 0.0], [0.0, 0.0, 20.58118]], "positions": [[8.551857, 2.784115, 16.667383], [2.814802, 2.779102, 16.669412], [2.889013, 5.563059, 16.634935], [8.476194, -2.838141, 16.377239], [8.534255, 0.010225, 16.6907], [9.961919, 4.200815, 18.559741], [4.30045, 4.1661, 18.566773], [7.094359, 1.38941, 18.56988], [1.438743, 1.348337, 18.577544], [9.946835, 1.375557, 18.649153], [8.530751, -2.866446, -0.005025], [8.514704, -0.050802, -0.006499], [8.536649, 2.785254, 0.001295], [2.898034, 2.731736, -0.025922], [2.916062, 5.60384, -0.015872], [1.451458, 1.323681, 2.006542], [9.99837, 1.330238, 1.882041], [10.015636, 4.209225, 1.994009], [4.301894, 4.154405, 2.001837], [7.08239, 1.354184, 1.996752], [2.814293, 2.76047, 3.923321], [2.939408, 5.570835, 3.981309], [5.554683, 2.716231, 4.109679], [8.552518, -0.015576, 3.900807], [8.651836, 2.707163, 3.747264], [3.075858, 6.602368, 14.236385], [8.105113, -0.805965, 14.259402], [7.556707, 3.21883, 14.274565], [9.856383, 1.442745, 14.535651], [3.681398, 2.600571, 14.227], [7.879745, 1.230771, 12.349545], [1.632021, 2.36436, 12.355647], [9.557186, 3.440257, 12.33403], [3.31452, 4.590816, 12.333249], [5.609393, 2.922048, 12.258635], [9.829174, 1.487623, 10.335756], [3.602096, 2.614181, 10.338337], [3.074192, 6.582739, 10.342176], [8.126866, -0.743243, 10.35476], [7.572194, 3.219661, 10.31866], [3.280177, 4.595829, 8.320405], [8.438823, -2.697739, 8.405103], [7.860458, 1.212508, 8.359864], [1.645093, 2.367198, 8.29535], [9.567919, 3.490477, 8.376514], [8.13912, -0.719476, 6.389678], [7.59638, 3.244709, 6.172256], [9.987293, 1.362038, 6.024264], [3.718586, 2.565403, 6.389819], [2.981876, 6.641717, 6.411302], [2.905976, -0.041673, 16.66893], [8.461783, 5.604322, 16.671289], [5.712192, -0.085856, 16.635794], [5.654291, 2.812253, 16.377102], [5.712448, 5.6574, 16.692064], [4.318399, 1.370922, 18.555867], [7.120592, -1.481911, 18.569975], [4.271164, 7.03943, 18.568271], [7.08716, 4.172212, 18.584212], [4.297872, -1.453363, 18.654663], [5.699228, 2.764933, -0.003926], [5.694373, 5.593634, 0.004229], [2.881049, -0.051552, -0.00362], [8.533508, 5.571747, 0.006178], [5.723377, -0.058829, -0.003384], [7.096388, 4.150699, 1.999874], [4.312378, -1.466, 1.947009], [4.295567, 1.335866, 2.003913], [7.132294, -1.480261, 2.014461], [4.301899, 7.015594, 2.025538], [8.51059, 5.576802, 3.921038], [5.72248, -0.115587, 3.978259], [0.021485, -0.013453, 4.237942], [5.752013, 5.607306, 3.910615], [2.910249, -0.06918, 3.9523], [5.902209, 0.959394, 14.239492], [5.282969, 4.842278, 14.258039], [1.909628, 0.3942, 14.278532], [4.208188, -1.381773, 14.537045], [9.323918, 5.419668, 14.226569], [5.06036, 6.875213, 12.355223], [7.278742, 5.184701, 12.341262], [3.909459, 0.622639, 12.347403], [6.133915, -1.054663, 12.341288], [-0.037509, 0.089073, 12.268739], [4.167834, -1.323783, 10.342684], [9.256693, 5.445808, 10.348294], [5.878418, 0.93456, 10.350706], [5.286052, 4.910429, 10.326935], [1.934901, 0.391083, 10.338786], [6.138982, -1.035296, 8.374768], [5.564062, 2.922649, 8.40276], [5.014001, 6.883432, 8.296702], [7.245221, 5.238812, 8.326618], [3.884231, 0.608606, 8.32851], [5.144836, 4.903917, 6.352959], [1.901563, 0.387593, 6.353615], [4.163039, -1.428148, 6.090304], [9.365452, 5.584907, 6.423403], [5.82862, 0.866328, 6.412996]]}, "relaxed_by_dft_angstrom": {"symbols": ["Al", "Al", "Al", "Al", "Al", "Al", "Al", "Al", "Al", "Al", "Al", "Al", "Al", "Al", "Al", "Al", "Al", "Al", "Al", "Al", "Al", "Al", "Al", "Al", "Al", "Al", "Al", "Al", "Al", "Al", "Al", "Al", "Al", "Al", "Al", "Al", "Al", "Al", "Al", "Al", "Al", "Al", "Al", "Al", "Al", "Al", "Tl", "Al", "Al", "Al", "Al", "Al", "Al", "Al", "Al", "Al", "Al", "Al", "Al", "Al", "Al", "Al", "Al", "Al", "Al", "Al", "Al", "Al", "Al", "Al", "Al", "Al", "Al", "Al", "Al", "Al", "Al", "Al", "Al", "Al", "Al", "Al", "Al", "Al", "Al", "Al", "Al", "Al", "Al", "Al", "Al", "Al", "Al", "Al", "Al", "Al", "Al", "Al", "Al", "Al"], "cell": [[8.470856, -2.823619, 0.0], [2.823619, 8.470856, 0.0], [0.0, 0.0, 20.58118]], "positions": [[8.552761, 2.786624, 16.665645], [2.816895, 2.784266, 16.671412], [2.884296, 5.563363, 16.643649], [8.491177, -2.842262, 16.371163], [8.529324, 0.010926, 16.685623], [9.961497, 4.197627, 18.567324], [4.30179, 4.164056, 18.573748], [7.095986, 1.391707, 18.570325], [1.43884, 1.347652, 18.57476], [9.941193, 1.37249, 18.656605], [8.52992, -2.877884, -0.000179], [8.509873, -0.051554, -0.00228], [8.530746, 2.790999, 0.006839], [2.885384, 2.74216, -0.005573], [2.909431, 5.599315, -0.001422], [1.439779, 1.337266, 2.008187], [9.964875, 1.345809, 1.903382], [9.991558, 4.20278, 2.012413], [4.296706, 4.162909, 2.005215], [7.0898, 1.372517, 2.008424], [2.803523, 2.766105, 3.918876], [2.914096, 5.55121, 3.967029], [5.574966, 2.761696, 4.147904], [8.527962, -0.01483, 3.911664], [8.621072, 2.732022, 3.801493], [3.079922, 6.600612, 14.240568], [8.106864, -0.809606, 14.250068], [7.557056, 3.213859, 14.265738], [9.851371, 1.458657, 14.539743], [3.677597, 2.593848, 14.225905], [7.881874, 1.227719, 12.342688], [1.632645, 2.363666, 12.344097], [9.559402, 3.44248, 12.333061], [3.310486, 4.589086, 12.33594], [5.609609, 2.908451, 12.25029], [9.830143, 1.496478, 10.328638], [3.601425, 2.608737, 10.332837], [3.073313, 6.575203, 10.3342], [8.123679, -0.75099, 10.337549], [7.582197, 3.210042, 10.306962], [3.296576, 4.590987, 8.312918], [8.437563, -2.718376, 8.396437], [7.878894, 1.190392, 8.346995], [1.646454, 2.36208, 8.309884], [9.596211, 3.471235, 8.344627], [8.140441, -0.764018, 6.394445], [7.592781, 3.224245, 6.232294], [9.970959, 1.377408, 6.044369], [3.701948, 2.569427, 6.385833], [3.041882, 6.626119, 6.391913], [2.904465, -0.038039, 16.665042], [8.464269, 5.60271, 16.672288], [5.70748, -0.086203, 16.642581], [5.673022, 2.801782, 16.374077], [5.706836, 5.654199, 16.686707], [4.315112, 1.374062, 18.562932], [7.124022, -1.484708, 18.570916], [4.27372, 7.036838, 18.567889], [7.08762, 4.171818, 18.582289], [4.294754, -1.453128, 18.654058], [5.704227, 2.766279, 0.004574], [5.688895, 5.597399, 0.008013], [2.880075, -0.038654, -0.000808], [8.530285, 5.572903, 0.007247], [5.725357, -0.055022, -0.001764], [7.09119, 4.164793, 2.017318], [4.299533, -1.453281, 1.939108], [4.302987, 1.359823, 2.006502], [7.127505, -1.484116, 2.014057], [4.286299, 7.031175, 2.031503], [8.49422, 5.607949, 3.919824], [5.710291, -0.085007, 3.958288], [0.030868, -0.035399, 4.234228], [5.728528, 5.639805, 3.915102], [2.909158, -0.040562, 3.941525], [5.907433, 0.953778, 14.240211], [5.286194, 4.832873, 14.250007], [1.907299, 0.391586, 14.269786], [4.205806, -1.368301, 14.541271], [9.320767, 5.417114, 14.224565], [5.058961, 6.869119, 12.352729], [7.279529, 5.18332, 12.335807], [3.913945, 0.61613, 12.345093], [6.133196, -1.05852, 12.334282], [-0.040047, 0.084436, 12.260531], [4.170992, -1.325565, 10.333729], [9.256791, 5.439596, 10.327657], [5.884219, 0.919171, 10.331211], [5.285965, 4.903141, 10.328028], [1.938396, 0.382856, 10.334209], [6.134996, -1.051287, 8.337843], [5.563078, 2.906571, 8.411666], [5.034871, 6.880529, 8.298041], [7.257984, 5.23552, 8.33123], [3.897289, 0.609453, 8.315011], [5.190989, 4.890806, 6.365055], [1.905354, 0.395184, 6.354471], [4.177571, -1.377618, 6.084029], [9.361747, 5.532427, 6.410228], [5.851433, 0.876085, 6.404464]]}}, {"cell": "Σ5(100) twist boundary with one Tl", "site": "in place of one Al, 0.2 Å from site 3, with like sites only 2.79 Å apart, 12 neighbours at 2.83–3.05 Å and the next at 3.86", "energy_from_the_grain_eV": -0.048, "k_mesh": [6, 6, 3], "energy_eV": -64952.69524060643, "stress_GPa": [[-0.7823, 0.0135, 0.1166], [0.0135, -0.8084, -0.1334], [0.1166, -0.1334, -0.652]], "total_site_moment_bohr_magnetons": 0.0, "start_made_by": "relaxation in the learned potential PET-OMat", "start_angstrom": {"symbols": ["Al", "Al", "Al", "Al", "Al", "Al", "Al", "Al", "Al", "Al", "Al", "Al", "Al", "Al", "Al", "Al", "Al", "Al", "Al", "Al", "Al", "Al", "Al", "Al", "Al", "Al", "Al", "Al", "Al", "Al", "Al", "Al", "Al", "Al", "Al", "Al", "Al", "Al", "Al", "Al", "Al", "Al", "Tl", "Al", "Al", "Al", "Al", "Al", "Al", "Al", "Al", "Al", "Al", "Al", "Al", "Al", "Al", "Al", "Al", "Al", "Al", "Al", "Al", "Al", "Al", "Al", "Al", "Al", "Al", "Al", "Al", "Al", "Al", "Al", "Al", "Al", "Al", "Al", "Al", "Al", "Al", "Al", "Al", "Al", "Al", "Al", "Al", "Al", "Al", "Al", "Al", "Al", "Al", "Al", "Al", "Al", "Al", "Al", "Al", "Al"], "cell": [[8.470856, -2.823619, 0.0], [2.823619, 8.470856, 0.0], [0.0, 0.0, 20.58118]], "positions": [[8.552177, 2.815309, 16.670727], [2.810768, 2.81102, 16.686802], [2.875065, 5.588192, 16.663872], [8.480997, -2.822241, 16.388581], [8.521779, 0.035174, 16.689328], [9.954491, 4.23008, 18.573048], [4.294621, 4.193904, 18.579539], [7.091163, 1.41931, 18.575345], [1.431777, 1.378909, 18.58646], [9.934508, 1.400812, 18.661233], [8.524186, -2.852616, 0.004598], [8.50989, -0.024877, 0.004564], [8.525881, 2.816375, -0.001225], [2.882414, 2.774766, -0.000802], [2.904493, 5.629614, -0.000864], [1.456315, 1.357723, 2.002508], [9.961653, 1.392353, 1.914162], [9.973392, 4.209754, 2.017247], [4.310176, 4.187607, 2.001772], [7.098586, 1.398508, 2.000041], [2.842902, 2.796666, 3.895315], [2.929303, 5.592592, 3.947014], [5.635196, 2.770497, 4.167975], [8.551385, 0.008179, 3.875052], [8.572424, 2.766626, 3.890336], [3.096005, 6.578589, 14.258027], [8.119936, -0.827126, 14.260378], [7.569869, 3.17965, 14.26588], [9.869619, 1.431269, 14.549298], [3.687486, 2.558995, 14.253893], [7.892543, 1.203262, 12.334047], [1.646781, 2.32895, 12.365653], [9.57964, 3.420707, 12.352318], [3.334826, 4.562736, 12.368259], [5.606025, 2.893437, 12.279885], [9.887664, 1.472709, 10.38833], [3.619257, 2.581145, 10.355496], [3.0869, 6.567476, 10.340671], [8.125706, -0.794596, 10.382793], [7.566776, 3.237843, 10.382463], [3.246934, 4.576793, 8.303183], [8.446367, -2.704506, 8.395946], [7.937527, 1.270955, 8.120587], [1.712142, 2.252486, 8.317898], [9.602398, 3.566829, 8.36094], [8.11141, -0.929351, 6.25453], [7.464094, 3.390789, 6.168382], [9.950827, 1.41625, 5.9279], [3.642639, 2.558156, 6.376665], [3.02923, 6.599953, 6.395332], [2.90439, -0.009029, 16.677514], [8.458227, 5.637744, 16.68772], [5.698076, -0.054479, 16.657469], [5.663011, 2.82495, 16.385695], [5.699919, 5.68569, 16.699592], [4.309798, 1.404413, 18.573387], [7.117603, -1.452111, 18.580187], [4.266182, 7.070451, 18.578266], [7.080544, 4.201204, 18.586787], [4.289883, -1.422428, 18.665289], [5.694391, 2.795463, 0.000317], [5.686618, 5.6254, 0.003762], [2.88137, -0.010417, 0.004377], [8.527384, 5.599276, 0.007418], [5.724192, -0.027012, 0.006198], [7.093384, 4.183611, 1.998703], [4.299786, -1.440954, 1.938592], [4.319493, 1.380011, 2.011759], [7.133443, -1.481821, 2.00494], [4.294436, 7.054651, 2.020837], [8.480189, 5.586684, 3.928641], [5.732685, -0.114672, 3.922162], [0.039343, -0.047284, 4.200375], [5.736489, 5.645114, 3.914126], [2.933831, -0.027791, 3.946976], [5.924364, 0.937267, 14.244721], [5.3011, 4.813801, 14.280634], [1.913186, 0.356723, 14.279524], [4.220662, -1.38475, 14.555182], [9.333748, 5.387985, 14.253764], [5.068525, 6.838795, 12.361448], [7.283187, 5.171506, 12.376239], [3.91702, 0.585881, 12.360408], [6.136546, -1.087037, 12.360321], [-0.031764, 0.051226, 12.283602], [4.177514, -1.379265, 10.330907], [9.260871, 5.434404, 10.362097], [5.860827, 0.893456, 10.370537], [5.276101, 4.877093, 10.331518], [1.956299, 0.343595, 10.351276], [6.093856, -1.12832, 8.293892], [5.51801, 2.941187, 8.365543], [5.046089, 6.843958, 8.293577], [7.241134, 5.135736, 8.290922], [3.936477, 0.581768, 8.320951], [5.176186, 4.844218, 6.345956], [1.925651, 0.320547, 6.354288], [4.188155, -1.451825, 6.074043], [9.313697, 5.411805, 6.393009], [5.769978, 0.906462, 6.298043]]}, "relaxed_by_dft_angstrom": {"symbols": ["Al", "Al", "Al", "Al", "Al", "Al", "Al", "Al", "Al", "Al", "Al", "Al", "Al", "Al", "Al", "Al", "Al", "Al", "Al", "Al", "Al", "Al", "Al", "Al", "Al", "Al", "Al", "Al", "Al", "Al", "Al", "Al", "Al", "Al", "Al", "Al", "Al", "Al", "Al", "Al", "Al", "Al", "Tl", "Al", "Al", "Al", "Al", "Al", "Al", "Al", "Al", "Al", "Al", "Al", "Al", "Al", "Al", "Al", "Al", "Al", "Al", "Al", "Al", "Al", "Al", "Al", "Al", "Al", "Al", "Al", "Al", "Al", "Al", "Al", "Al", "Al", "Al", "Al", "Al", "Al", "Al", "Al", "Al", "Al", "Al", "Al", "Al", "Al", "Al", "Al", "Al", "Al", "Al", "Al", "Al", "Al", "Al", "Al", "Al", "Al"], "cell": [[8.470856, -2.823619, 0.0], [2.823619, 8.470856, 0.0], [0.0, 0.0, 20.58118]], "positions": [[8.552653, 2.810368, 16.670993], [2.814368, 2.809645, 16.683229], [2.874352, 5.584716, 16.66527], [8.495933, -2.825822, 16.378412], [8.522621, 0.032087, 16.684847], [9.955753, 4.226428, 18.576407], [4.297905, 4.190281, 18.579702], [7.095252, 1.415497, 18.57782], [1.433058, 1.377092, 18.583999], [9.93344, 1.397373, 18.665518], [8.524936, -2.853096, 0.006813], [8.506232, -0.024668, 0.010595], [8.525543, 2.816726, 0.008684], [2.878453, 2.77481, 0.007701], [2.901496, 5.623641, 0.006298], [1.443708, 1.363577, 2.012217], [9.947985, 1.38917, 1.930899], [9.966703, 4.212132, 2.024574], [4.3077, 4.182267, 2.006653], [7.0968, 1.405413, 2.018201], [2.841719, 2.793725, 3.902586], [2.920145, 5.589007, 3.938723], [5.661934, 2.793782, 4.20239], [8.538206, 0.014324, 3.898131], [8.568768, 2.779973, 3.914142], [3.09584, 6.579905, 14.256958], [8.120769, -0.827309, 14.252427], [7.566617, 3.185159, 14.26231], [9.862653, 1.443853, 14.550574], [3.683242, 2.563767, 14.24499], [7.890666, 1.199284, 12.332122], [1.648469, 2.331902, 12.354765], [9.574856, 3.423535, 12.351284], [3.322693, 4.565164, 12.358001], [5.603334, 2.884394, 12.267738], [9.873, 1.476374, 10.3732], [3.613269, 2.582913, 10.33754], [3.074128, 6.555508, 10.336963], [8.129317, -0.807241, 10.366277], [7.571466, 3.225597, 10.368177], [3.277573, 4.579254, 8.305522], [8.444623, -2.737734, 8.39151], [7.930546, 1.236743, 8.142332], [1.705947, 2.272149, 8.307733], [9.598032, 3.522434, 8.320252], [8.117881, -0.933927, 6.280736], [7.489703, 3.362842, 6.227487], [9.959155, 1.440244, 5.938194], [3.651188, 2.572096, 6.383049], [3.056504, 6.599625, 6.380019], [2.90589, -0.009323, 16.674218], [8.463544, 5.633244, 16.683188], [5.701641, -0.059349, 16.659742], [5.673148, 2.819726, 16.377893], [5.698051, 5.679432, 16.690902], [4.310555, 1.402986, 18.5739], [7.121767, -1.456722, 18.579739], [4.268806, 7.066088, 18.574754], [7.081949, 4.197354, 18.582755], [4.288675, -1.426333, 18.662755], [5.701186, 2.7937, 0.004988], [5.683558, 5.623999, 0.005078], [2.879411, -0.006506, 0.004045], [8.524649, 5.59843, 0.009597], [5.72407, -0.027075, 0.007651], [7.089013, 4.185387, 2.011516], [4.292812, -1.4413, 1.936449], [4.317124, 1.384631, 2.018224], [7.128848, -1.47537, 2.013305], [4.282808, 7.058379, 2.017928], [8.468823, 5.595475, 3.929069], [5.716753, -0.102166, 3.927262], [0.031203, -0.031087, 4.216399], [5.719744, 5.654429, 3.911577], [2.914067, -0.026634, 3.937498], [5.921974, 0.934458, 14.243039], [5.300134, 4.81251, 14.266291], [1.913863, 0.363244, 14.274223], [4.216061, -1.375946, 14.559858], [9.331285, 5.3936, 14.243762], [5.068788, 6.841138, 12.36073], [7.28542, 5.164791, 12.356157], [3.922094, 0.585209, 12.354427], [6.138514, -1.090493, 12.34843], [-0.030604, 0.053588, 12.272033], [4.177427, -1.36869, 10.330797], [9.257989, 5.415943, 10.33656], [5.862678, 0.886629, 10.353883], [5.278826, 4.878888, 10.335205], [1.956286, 0.346702, 10.339869], [6.096181, -1.136969, 8.293934], [5.531351, 2.936414, 8.374052], [5.042085, 6.845776, 8.300408], [7.248791, 5.158379, 8.305303], [3.928136, 0.576302, 8.303777], [5.208066, 4.849373, 6.353059], [1.928252, 0.340577, 6.356297], [4.188601, -1.417968, 6.064131], [9.304637, 5.401217, 6.392864], [5.798167, 0.919471, 6.310388]]}}], "run_times": ["r²SCAN equation of state in the DFT code (1 atoms): 5 s on 16 vCPUs (AMD EPYC).", "vibrations with the learned potential PET-OMat (108 atoms): 67 s on 16 vCPUs (Intel Xeon).", "search for sites, and vibrations, with the learned potential PET-OMat, 4 runs (88 to 108 atoms): 119 to 382 s each on 16 vCPUs (AMD EPYC).", "r²SCAN relaxation, 14 runs (88 to 108 atoms): 35 to 850 s each on 16 vCPUs (AMD EPYC, Intel Xeon).", "search for the boundary's structure with the learned potential PET-OMat, 3 runs (88 to 100 atoms): 37 to 52 s each on 16 vCPUs (Intel Xeon)."]}